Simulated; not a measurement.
{"material": "Nb in Mo at 500 K", "family": "solutes at the grain boundaries of liners, plugs and other chip metals", "design": {"metal": "Mo", "solute": "Nb", "kelvin": 500}, "subject": "A solute's segregation to high-angle grain boundaries of a metal", "method": "The DFT code: r²SCAN with PAW at 420 eV and Gaussian smearing of 0.2 eV, extrapolated to none, with spin where the host is Co, and a starting spin on solutes that may keep one. One solute lies in a crystal of 96 to 128 atoms, or at one of three high-angle boundaries in a periodic bicrystal of 80 to 112. The learned potential PET-OMat (or PET-MAD, for Ti, and for O and F in Co, Mo and W) picks up to four sites at each, and DFT relaxes them. The boundaries' widths, the harmonic vibrations and the thermal expansion come from such a potential. White and Coghlan's isotherm combines the sites. Each energy is corrected, from DFT's stress, for the strain that the cell would release if the grain could swell or the boundary widen. The boundary's stiffness is the potential's.", "check_against_measurements": {"summary": "No usable free energy of one solute was found measured in any of these metals, so the checks are on others. On fourteen pairs in Cu, Ni, Al, Pt and Nb, the change between two solutes was 0.28 eV off, against 0.46 for predicting no change, and on ten in Fe it was 0.55 against 0.35, mostly since P and S were 1.1 and 0.7 eV too strong, with nearly every large change in the right direction. The measured values were about 0.6 of ours, so the error grows with the strength. Four pairs in hcp metals were checked, which is too few for a verdict. Ca and Y in Mg (−0.37 and −0.25 eV) were near the −0.32 and −0.27 that we derived from single boundaries' profiles (Mouhib 2024, whose own value from the peak is about −0.16, and Robson 2016). Co and Cr in Zr were too strong by 1.2 and 0.5 eV, against tracer diffusion's −0.07 and 0 (Corvalán Moya 2007), and the cause is unchecked. In an as-grown Ru film, which needn't be at equilibrium, one impurity that segregates in our calculation wasn't enriched at the boundaries (Wang and co-workers). Nothing checks the deepest site or the added volume, and the clean boundaries' energies, which the reports print, failed a check against hot metals, by threefold in W and Mo.", "properties": {"free energy of segregation to the boundaries": {"bar": "unchecked", "least_change_taken_as_resolved": "0.7 eV"}}, "failed": {"a clean boundary's energy": "an error in a change of 0.60 in the logarithm, against a bar of 0.30 and 0.50 for predicting no change"}}, "limits": "Three ordered boundaries stand for a polycrystal's. The sites fill independently, so solutes neither attract nor repel one another, beyond their own images 5 to 10 Å away. Whether the solute would dissolve or precipitate isn't tested. A site is set aside if the boundary rebuilds around it and stays so without the solute. In the small cell one grain can slide about 1 Å towards a solute. Such sites are kept, and their number is rough. A solute with no preference comes out near −0.05 eV, since the sites that are counted can make several monolayers. The boundaries in Ti, hcp Co and Au include twins or other boundaries of low energy, since some that are more general rebuild in the potential. r²SCAN in the DFT code gives hcp Co a fault of −75 mJ/m², against a measured 27 (Korner 1983), and magnetises Pd, which is held nonmagnetic here. The causes are unchecked. A solute with spin starts from one state in each cell, and no lower one is sought. In test cells of non-magnetic metals, of which only Cu's had a grain boundary, other starts lowered none by more than 0.13 eV, except Co in Au (0.7 eV). At the twist boundaries of Ti and hcp Co, the k-mesh lacks some of the cell's symmetry along its long axis, which the DFT code may warn of. The effect wasn't measured.", "values": [{"property": "volume that one dissolved atom adds", "value": 2.047, "unit": "Å³"}, {"property": "free energy of segregation to the boundaries", "value": -0.137, "unit": "eV"}, {"property": "segregation energy at the deepest site that was calculated", "value": -0.339, "unit": "eV"}], "free_energy_of_segregation_eV_by_kelvin": {"400": -0.13, "500": -0.137, "600": -0.141, "700": -0.145, "800": -0.149, "900": -0.154}, "report": "Mo is bcc here, with a = 3.151 Å and a bulk modulus of 271 GPa.\nIn the grain, Nb (in place of one Mo, 14 neighbours at 2.75–3.16 Å and the next at 4.46) changes the volume by +2.05 Å³, or +13% of one Mo atom's. The learned potential PET-OMat relaxed that cell, and r²SCAN's forces on it were too small to ask for a further step.\nThe energy to move one Nb from the grain to each site, without vibrations, so that a negative one attracts it. The learned potential PET-OMat picked and first relaxed these sites, and r²SCAN in the DFT code relaxed them further wherever its forces asked for that. A site's number names a place in that clean boundary, and is the same for every solute in this metal. Its count can take in other sites that are nearly alike.\n  Σ3(111) tilt, clean 2.05 J/m² at 0 K:\n    -0.10 eV, counted as 11.6 sites/nm² (in place of one Mo, 0.1 Å from site 2, 13 neighbours at 2.70–3.26 Å and the next at 3.77)\n    -0.10 eV, counted as 5.8 sites/nm² (in place of one Mo, 0.0 Å from site 3, 14 neighbours at 2.78–3.32 Å and the next at 4.46)\n    +0.04 eV, counted as 11.6 sites/nm² (in place of one Mo, 0.0 Å from site 4, 14 neighbours at 2.75–3.17 Å and the next at 4.45)\n  Σ5(310) tilt, clean 1.83 J/m² at 0 K:\n    -0.08 eV, counted as 6.4 sites/nm² (in place of one Mo, 0.0 Å from site 1, 14 neighbours at 2.67–3.31 Å and the next at 4.16)\n    +0.06 eV, counted as 12.7 sites/nm² (in place of one Mo, 0.0 Å from site 4, 14 neighbours at 2.66–3.29 Å and the next at 4.33)\n    +0.11 eV, counted as 12.7 sites/nm² (in place of one Mo, 0.0 Å from site 3, 13 neighbours at 2.67–3.19 Å and the next at 3.89)\n  Σ5(210) tilt, clean 2.24 J/m² at 0 K:\n    -0.34 eV, counted as 4.5 sites/nm² (in place of one Mo, 0.2 Å from site 2, 16 neighbours at 2.79–3.56 Å and the next at 4.51)\n    -0.08 eV, counted as 4.5 sites/nm² (in place of one Mo, 0.1 Å from site 7, 14 neighbours at 2.69–3.29 Å and the next at 4.14)\n    -0.08 eV, counted as 4.5 sites/nm² (in place of one Mo, 0.2 Å from site 8, with like sites only 2.80 Å apart, 14 neighbours at 2.68–3.29 Å and the next at 4.23)\nTo the three boundaries together, at 500 K and a quarter of a monolayer, the free energy of segregation is -0.14 eV. It would be -0.11 without the vibrations and thermal expansion, which are the learned potential's, on the structures that it relaxed.", "cells": [{"cell": "clean grain", "k_mesh": [6, 6, 6], "energy_eV": -635852.1504372944, "stress_GPa": [[0.0661, 0.0, -0.0], [0.0, 0.0661, 0.0], [-0.0, 0.0, 0.0661]], "total_site_moment_bohr_magnetons": 0.0, "start_made_by": "the ideal lattice", "start_angstrom": {"symbols": ["Mo", "Mo", "Mo", "Mo", "Mo", "Mo", "Mo", "Mo", "Mo", "Mo", "Mo", "Mo", "Mo", "Mo", "Mo", "Mo", "Mo", "Mo", "Mo", "Mo", "Mo", "Mo", "Mo", "Mo", "Mo", "Mo", "Mo", "Mo", "Mo", "Mo", "Mo", "Mo", "Mo", "Mo", "Mo", "Mo", "Mo", "Mo", "Mo", "Mo", "Mo", "Mo", "Mo", "Mo", "Mo", "Mo", "Mo", "Mo", "Mo", "Mo", "Mo", "Mo", "Mo", "Mo", "Mo", "Mo", "Mo", "Mo", "Mo", "Mo", "Mo", "Mo", "Mo", "Mo", "Mo", "Mo", "Mo", "Mo", "Mo", "Mo", "Mo", "Mo", "Mo", "Mo", "Mo", "Mo", "Mo", "Mo", "Mo", "Mo", "Mo", "Mo", "Mo", "Mo", "Mo", "Mo", "Mo", "Mo", "Mo", "Mo", "Mo", "Mo", "Mo", "Mo", "Mo", "Mo", "Mo", "Mo", "Mo", "Mo", "Mo", "Mo", "Mo", "Mo", "Mo", "Mo", "Mo", "Mo", "Mo", "Mo", "Mo", "Mo", "Mo", "Mo", "Mo", "Mo", "Mo", "Mo", "Mo", "Mo", "Mo", "Mo", "Mo", "Mo", "Mo", "Mo", "Mo", "Mo"], "cell": [[12.6044, 0.0, 0.0], [0.0, 12.6044, 0.0], [0.0, 0.0, 12.6044]], "positions": [[0.0, 0.0, 0.0], [1.57555, 1.57555, 1.57555], [0.0, 0.0, 3.1511], [1.57555, 1.57555, 4.72665], [0.0, 0.0, 6.3022], [1.57555, 1.57555, 7.87775], [0.0, 0.0, 9.4533], [1.57555, 1.57555, 11.02885], [0.0, 3.1511, 0.0], [1.57555, 4.72665, 1.57555], [0.0, 3.1511, 3.1511], [1.57555, 4.72665, 4.72665], [0.0, 3.1511, 6.3022], [1.57555, 4.72665, 7.87775], [0.0, 3.1511, 9.4533], [1.57555, 4.72665, 11.02885], [0.0, 6.3022, 0.0], [1.57555, 7.87775, 1.57555], [0.0, 6.3022, 3.1511], [1.57555, 7.87775, 4.72665], [0.0, 6.3022, 6.3022], [1.57555, 7.87775, 7.87775], [0.0, 6.3022, 9.4533], [1.57555, 7.87775, 11.02885], [0.0, 9.4533, 0.0], [1.57555, 11.02885, 1.57555], [0.0, 9.4533, 3.1511], [1.57555, 11.02885, 4.72665], [0.0, 9.4533, 6.3022], [1.57555, 11.02885, 7.87775], [0.0, 9.4533, 9.4533], [1.57555, 11.02885, 11.02885], [3.1511, 0.0, 0.0], [4.72665, 1.57555, 1.57555], [3.1511, 0.0, 3.1511], [4.72665, 1.57555, 4.72665], [3.1511, 0.0, 6.3022], [4.72665, 1.57555, 7.87775], [3.1511, 0.0, 9.4533], [4.72665, 1.57555, 11.02885], [3.1511, 3.1511, 0.0], [4.72665, 4.72665, 1.57555], [3.1511, 3.1511, 3.1511], [4.72665, 4.72665, 4.72665], [3.1511, 3.1511, 6.3022], [4.72665, 4.72665, 7.87775], [3.1511, 3.1511, 9.4533], [4.72665, 4.72665, 11.02885], [3.1511, 6.3022, 0.0], [4.72665, 7.87775, 1.57555], [3.1511, 6.3022, 3.1511], [4.72665, 7.87775, 4.72665], [3.1511, 6.3022, 6.3022], [4.72665, 7.87775, 7.87775], [3.1511, 6.3022, 9.4533], [4.72665, 7.87775, 11.02885], [3.1511, 9.4533, 0.0], [4.72665, 11.02885, 1.57555], [3.1511, 9.4533, 3.1511], [4.72665, 11.02885, 4.72665], [3.1511, 9.4533, 6.3022], [4.72665, 11.02885, 7.87775], [3.1511, 9.4533, 9.4533], [4.72665, 11.02885, 11.02885], [6.3022, 0.0, 0.0], [7.87775, 1.57555, 1.57555], [6.3022, 0.0, 3.1511], [7.87775, 1.57555, 4.72665], [6.3022, 0.0, 6.3022], [7.87775, 1.57555, 7.87775], [6.3022, 0.0, 9.4533], [7.87775, 1.57555, 11.02885], [6.3022, 3.1511, 0.0], [7.87775, 4.72665, 1.57555], [6.3022, 3.1511, 3.1511], [7.87775, 4.72665, 4.72665], [6.3022, 3.1511, 6.3022], [7.87775, 4.72665, 7.87775], [6.3022, 3.1511, 9.4533], [7.87775, 4.72665, 11.02885], [6.3022, 6.3022, 0.0], [7.87775, 7.87775, 1.57555], [6.3022, 6.3022, 3.1511], [7.87775, 7.87775, 4.72665], [6.3022, 6.3022, 6.3022], [7.87775, 7.87775, 7.87775], [6.3022, 6.3022, 9.4533], [7.87775, 7.87775, 11.02885], [6.3022, 9.4533, 0.0], [7.87775, 11.02885, 1.57555], [6.3022, 9.4533, 3.1511], [7.87775, 11.02885, 4.72665], [6.3022, 9.4533, 6.3022], [7.87775, 11.02885, 7.87775], [6.3022, 9.4533, 9.4533], [7.87775, 11.02885, 11.02885], [9.4533, 0.0, 0.0], [11.02885, 1.57555, 1.57555], [9.4533, 0.0, 3.1511], [11.02885, 1.57555, 4.72665], [9.4533, 0.0, 6.3022], [11.02885, 1.57555, 7.87775], [9.4533, 0.0, 9.4533], [11.02885, 1.57555, 11.02885], [9.4533, 3.1511, 0.0], [11.02885, 4.72665, 1.57555], [9.4533, 3.1511, 3.1511], [11.02885, 4.72665, 4.72665], [9.4533, 3.1511, 6.3022], [11.02885, 4.72665, 7.87775], [9.4533, 3.1511, 9.4533], [11.02885, 4.72665, 11.02885], [9.4533, 6.3022, 0.0], [11.02885, 7.87775, 1.57555], [9.4533, 6.3022, 3.1511], [11.02885, 7.87775, 4.72665], [9.4533, 6.3022, 6.3022], [11.02885, 7.87775, 7.87775], [9.4533, 6.3022, 9.4533], [11.02885, 7.87775, 11.02885], [9.4533, 9.4533, 0.0], [11.02885, 11.02885, 1.57555], [9.4533, 9.4533, 3.1511], [11.02885, 11.02885, 4.72665], [9.4533, 9.4533, 6.3022], [11.02885, 11.02885, 7.87775], [9.4533, 9.4533, 9.4533], [11.02885, 11.02885, 11.02885]]}, "relaxed_by_dft_angstrom": {"symbols": ["Mo", "Mo", "Mo", "Mo", "Mo", "Mo", "Mo", "Mo", "Mo", "Mo", "Mo", "Mo", "Mo", "Mo", "Mo", "Mo", "Mo", "Mo", "Mo", "Mo", "Mo", "Mo", "Mo", "Mo", "Mo", "Mo", "Mo", "Mo", "Mo", "Mo", "Mo", "Mo", "Mo", "Mo", "Mo", "Mo", "Mo", "Mo", "Mo", "Mo", "Mo", "Mo", "Mo", "Mo", "Mo", "Mo", "Mo", "Mo", "Mo", "Mo", "Mo", "Mo", "Mo", "Mo", "Mo", "Mo", "Mo", "Mo", "Mo", "Mo", "Mo", "Mo", "Mo", "Mo", "Mo", "Mo", "Mo", "Mo", "Mo", "Mo", "Mo", "Mo", "Mo", "Mo", "Mo", "Mo", "Mo", "Mo", "Mo", "Mo", "Mo", "Mo", "Mo", "Mo", "Mo", "Mo", "Mo", "Mo", "Mo", "Mo", "Mo", "Mo", "Mo", "Mo", "Mo", "Mo", "Mo", "Mo", "Mo", "Mo", "Mo", "Mo", "Mo", "Mo", "Mo", "Mo", "Mo", "Mo", "Mo", "Mo", "Mo", "Mo", "Mo", "Mo", "Mo", "Mo", "Mo", "Mo", "Mo", "Mo", "Mo", "Mo", "Mo", "Mo", "Mo", "Mo", "Mo", "Mo"], "cell": [[12.6044, 0.0, 0.0], [0.0, 12.6044, 0.0], [0.0, 0.0, 12.6044]], "positions": [[0.0, 0.0, 0.0], [1.57555, 1.57555, 1.57555], [0.0, 0.0, 3.1511], [1.57555, 1.57555, 4.72665], [0.0, 0.0, 6.3022], [1.57555, 1.57555, 7.87775], [0.0, 0.0, 9.4533], [1.57555, 1.57555, 11.02885], [0.0, 3.1511, 0.0], [1.57555, 4.72665, 1.57555], [0.0, 3.1511, 3.1511], [1.57555, 4.72665, 4.72665], [0.0, 3.1511, 6.3022], [1.57555, 4.72665, 7.87775], [0.0, 3.1511, 9.4533], [1.57555, 4.72665, 11.02885], [0.0, 6.3022, 0.0], [1.57555, 7.87775, 1.57555], [0.0, 6.3022, 3.1511], [1.57555, 7.87775, 4.72665], [0.0, 6.3022, 6.3022], [1.57555, 7.87775, 7.87775], [0.0, 6.3022, 9.4533], [1.57555, 7.87775, 11.02885], [0.0, 9.4533, 0.0], [1.57555, 11.02885, 1.57555], [0.0, 9.4533, 3.1511], [1.57555, 11.02885, 4.72665], [0.0, 9.4533, 6.3022], [1.57555, 11.02885, 7.87775], [0.0, 9.4533, 9.4533], [1.57555, 11.02885, 11.02885], [3.1511, 0.0, 0.0], [4.72665, 1.57555, 1.57555], [3.1511, 0.0, 3.1511], [4.72665, 1.57555, 4.72665], [3.1511, 0.0, 6.3022], [4.72665, 1.57555, 7.87775], [3.1511, 0.0, 9.4533], [4.72665, 1.57555, 11.02885], [3.1511, 3.1511, 0.0], [4.72665, 4.72665, 1.57555], [3.1511, 3.1511, 3.1511], [4.72665, 4.72665, 4.72665], [3.1511, 3.1511, 6.3022], [4.72665, 4.72665, 7.87775], [3.1511, 3.1511, 9.4533], [4.72665, 4.72665, 11.02885], [3.1511, 6.3022, 0.0], [4.72665, 7.87775, 1.57555], [3.1511, 6.3022, 3.1511], [4.72665, 7.87775, 4.72665], [3.1511, 6.3022, 6.3022], [4.72665, 7.87775, 7.87775], [3.1511, 6.3022, 9.4533], [4.72665, 7.87775, 11.02885], [3.1511, 9.4533, 0.0], [4.72665, 11.02885, 1.57555], [3.1511, 9.4533, 3.1511], [4.72665, 11.02885, 4.72665], [3.1511, 9.4533, 6.3022], [4.72665, 11.02885, 7.87775], [3.1511, 9.4533, 9.4533], [4.72665, 11.02885, 11.02885], [6.3022, 0.0, 0.0], [7.87775, 1.57555, 1.57555], [6.3022, 0.0, 3.1511], [7.87775, 1.57555, 4.72665], [6.3022, 0.0, 6.3022], [7.87775, 1.57555, 7.87775], [6.3022, 0.0, 9.4533], [7.87775, 1.57555, 11.02885], [6.3022, 3.1511, 0.0], [7.87775, 4.72665, 1.57555], [6.3022, 3.1511, 3.1511], [7.87775, 4.72665, 4.72665], [6.3022, 3.1511, 6.3022], [7.87775, 4.72665, 7.87775], [6.3022, 3.1511, 9.4533], [7.87775, 4.72665, 11.02885], [6.3022, 6.3022, 0.0], [7.87775, 7.87775, 1.57555], [6.3022, 6.3022, 3.1511], [7.87775, 7.87775, 4.72665], [6.3022, 6.3022, 6.3022], [7.87775, 7.87775, 7.87775], [6.3022, 6.3022, 9.4533], [7.87775, 7.87775, 11.02885], [6.3022, 9.4533, 0.0], [7.87775, 11.02885, 1.57555], [6.3022, 9.4533, 3.1511], [7.87775, 11.02885, 4.72665], [6.3022, 9.4533, 6.3022], [7.87775, 11.02885, 7.87775], [6.3022, 9.4533, 9.4533], [7.87775, 11.02885, 11.02885], [9.4533, 0.0, 0.0], [11.02885, 1.57555, 1.57555], [9.4533, 0.0, 3.1511], [11.02885, 1.57555, 4.72665], [9.4533, 0.0, 6.3022], [11.02885, 1.57555, 7.87775], [9.4533, 0.0, 9.4533], [11.02885, 1.57555, 11.02885], [9.4533, 3.1511, 0.0], [11.02885, 4.72665, 1.57555], [9.4533, 3.1511, 3.1511], [11.02885, 4.72665, 4.72665], [9.4533, 3.1511, 6.3022], [11.02885, 4.72665, 7.87775], [9.4533, 3.1511, 9.4533], [11.02885, 4.72665, 11.02885], [9.4533, 6.3022, 0.0], [11.02885, 7.87775, 1.57555], [9.4533, 6.3022, 3.1511], [11.02885, 7.87775, 4.72665], [9.4533, 6.3022, 6.3022], [11.02885, 7.87775, 7.87775], [9.4533, 6.3022, 9.4533], [11.02885, 7.87775, 11.02885], [9.4533, 9.4533, 0.0], [11.02885, 11.02885, 1.57555], [9.4533, 9.4533, 3.1511], [11.02885, 11.02885, 4.72665], [9.4533, 9.4533, 6.3022], [11.02885, 11.02885, 7.87775], [9.4533, 9.4533, 9.4533], [11.02885, 11.02885, 11.02885]]}}, {"cell": "grain with one Nb", "site": "in place of one Mo, 14 neighbours at 2.75–3.16 Å and the next at 4.46", "energy_from_the_grain_eV": 0.0, "k_mesh": [6, 6, 6], "energy_eV": -635448.576806198, "stress_GPa": [[-0.2107, -0.0, -0.0], [-0.0, -0.2107, -0.0], [-0.0, -0.0, -0.2107]], "total_site_moment_bohr_magnetons": 0.0, "start_made_by": "relaxation in the learned potential PET-OMat", "start_angstrom": {"symbols": ["Nb", "Mo", "Mo", "Mo", "Mo", "Mo", "Mo", "Mo", "Mo", "Mo", "Mo", "Mo", "Mo", "Mo", "Mo", "Mo", "Mo", "Mo", "Mo", "Mo", "Mo", "Mo", "Mo", "Mo", "Mo", "Mo", "Mo", "Mo", "Mo", "Mo", "Mo", "Mo", "Mo", "Mo", "Mo", "Mo", "Mo", "Mo", "Mo", "Mo", "Mo", "Mo", "Mo", "Mo", "Mo", "Mo", "Mo", "Mo", "Mo", "Mo", "Mo", "Mo", "Mo", "Mo", "Mo", "Mo", "Mo", "Mo", "Mo", "Mo", "Mo", "Mo", "Mo", "Mo", "Mo", "Mo", "Mo", "Mo", "Mo", "Mo", "Mo", "Mo", "Mo", "Mo", "Mo", "Mo", "Mo", "Mo", "Mo", "Mo", "Mo", "Mo", "Mo", "Mo", "Mo", "Mo", "Mo", "Mo", "Mo", "Mo", "Mo", "Mo", "Mo", "Mo", "Mo", "Mo", "Mo", "Mo", "Mo", "Mo", "Mo", "Mo", "Mo", "Mo", "Mo", "Mo", "Mo", "Mo", "Mo", "Mo", "Mo", "Mo", "Mo", "Mo", "Mo", "Mo", "Mo", "Mo", "Mo", "Mo", "Mo", "Mo", "Mo", "Mo", "Mo", "Mo", "Mo", "Mo"], "cell": [[12.6044, 0.0, 0.0], [0.0, 12.6044, 0.0], [0.0, 0.0, 12.6044]], "positions": [[0.000457, 0.001355, 0.004553], [1.588979, 1.589877, 1.593075], [0.000457, 0.001355, 3.163957], [1.576506, 1.577404, 4.734736], [0.000457, 0.001355, 6.306753], [1.576506, 1.577404, 7.878769], [0.000457, 0.001355, 9.449549], [1.588979, 1.589877, 11.020431], [0.000457, 3.160759, 0.004553], [1.576506, 4.731539, 1.580602], [0.000457, 3.15591, 3.159107], [1.576441, 4.728544, 4.731741], [0.000457, 3.152943, 6.306753], [1.576441, 4.728544, 7.881764], [0.000457, 3.15591, 9.454399], [1.576506, 4.731539, 11.032904], [0.000457, 6.303555, 0.004553], [1.576506, 7.875572, 1.580602], [0.000457, 6.303555, 3.156141], [1.576441, 7.878567, 4.731741], [0.000457, 6.303555, 6.306753], [1.576441, 7.878567, 7.881764], [0.000457, 6.303555, 9.457365], [1.576506, 7.875572, 11.032904], [0.000457, 9.446352, 0.004553], [1.588979, 11.017234, 1.593075], [0.000457, 9.451201, 3.159107], [1.576506, 11.029707, 4.734736], [0.000457, 9.454167, 6.306753], [1.576506, 11.029707, 7.878769], [0.000457, 9.451201, 9.454399], [1.588979, 11.017234, 11.020431], [3.159861, 0.001355, 0.004553], [4.730641, 1.577404, 1.580602], [3.155011, 0.001355, 3.159107], [4.727646, 1.577339, 4.731741], [3.152045, 0.001355, 6.306753], [4.727646, 1.577339, 7.881764], [3.155011, 0.001355, 9.454399], [4.730641, 1.577404, 11.032904], [3.155011, 3.15591, 0.004553], [4.727646, 4.728544, 1.580536], [3.151264, 3.152162, 3.155359], [4.727736, 4.728634, 4.731831], [3.151751, 3.152649, 6.306753], [4.727736, 4.728634, 7.881674], [3.151264, 3.152162, 9.458146], [4.727646, 4.728544, 11.032969], [3.152045, 6.303555, 0.004553], [4.727646, 7.878567, 1.580536], [3.151751, 6.303555, 3.155846], [4.727736, 7.878477, 4.731831], [3.15167, 6.303555, 6.306753], [4.727736, 7.878477, 7.881674], [3.151751, 6.303555, 9.457659], [4.727646, 7.878567, 11.032969], [3.155011, 9.451201, 0.004553], [4.730641, 11.029707, 1.580602], [3.151264, 9.454949, 3.155359], [4.727646, 11.029772, 4.731741], [3.151751, 9.454462, 6.306753], [4.727646, 11.029772, 7.881764], [3.151264, 9.454949, 9.458146], [4.730641, 11.029707, 11.032904], [6.302657, 0.001355, 0.004553], [7.874674, 1.577404, 1.580602], [6.302657, 0.001355, 3.156141], [7.877668, 1.577339, 4.731741], [6.302657, 0.001355, 6.306753], [7.877668, 1.577339, 7.881764], [6.302657, 0.001355, 9.457365], [7.874674, 1.577404, 11.032904], [6.302657, 3.152943, 0.004553], [7.877668, 4.728544, 1.580536], [6.302657, 3.152649, 3.155846], [7.877579, 4.728634, 4.731831], [6.302657, 3.152568, 6.306753], [7.877579, 4.728634, 7.881674], [6.302657, 3.152649, 9.457659], [7.877668, 4.728544, 11.032969], [6.302657, 6.303555, 0.004553], [7.877668, 7.878567, 1.580536], [6.302657, 6.303555, 3.155765], [7.877579, 7.878477, 4.731831], [6.302657, 6.303555, 6.306753], [7.877579, 7.878477, 7.881674], [6.302657, 6.303555, 9.45774], [7.877668, 7.878567, 11.032969], [6.302657, 9.454167, 0.004553], [7.874674, 11.029707, 1.580602], [6.302657, 9.454462, 3.155846], [7.877668, 11.029772, 4.731741], [6.302657, 9.454543, 6.306753], [7.877668, 11.029772, 7.881764], [6.302657, 9.454462, 9.457659], [7.874674, 11.029707, 11.032904], [9.445453, 0.001355, 0.004553], [11.016335, 1.589877, 1.593075], [9.450303, 0.001355, 3.159107], [11.028808, 1.577404, 4.734736], [9.453269, 0.001355, 6.306753], [11.028808, 1.577404, 7.878769], [9.450303, 0.001355, 9.454399], [11.016335, 1.589877, 11.020431], [9.450303, 3.15591, 0.004553], [11.028808, 4.731539, 1.580602], [9.454051, 3.152162, 3.155359], [11.028873, 4.728544, 4.731741], [9.453564, 3.152649, 6.306753], [11.028873, 4.728544, 7.881764], [9.454051, 3.152162, 9.458146], [11.028808, 4.731539, 11.032904], [9.453269, 6.303555, 0.004553], [11.028808, 7.875572, 1.580602], [9.453564, 6.303555, 3.155846], [11.028873, 7.878567, 4.731741], [9.453645, 6.303555, 6.306753], [11.028873, 7.878567, 7.881764], [9.453564, 6.303555, 9.457659], [11.028808, 7.875572, 11.032904], [9.450303, 9.451201, 0.004553], [11.016335, 11.017234, 1.593075], [9.454051, 9.454949, 3.155359], [11.028808, 11.029707, 4.734736], [9.453564, 9.454462, 6.306753], [11.028808, 11.029707, 7.878769], [9.454051, 9.454949, 9.458146], [11.016335, 11.017234, 11.020431]]}, "relaxed_by_dft_angstrom": {"symbols": ["Nb", "Mo", "Mo", "Mo", "Mo", "Mo", "Mo", "Mo", "Mo", "Mo", "Mo", "Mo", "Mo", "Mo", "Mo", "Mo", "Mo", "Mo", "Mo", "Mo", "Mo", "Mo", "Mo", "Mo", "Mo", "Mo", "Mo", "Mo", "Mo", "Mo", "Mo", "Mo", "Mo", "Mo", "Mo", "Mo", "Mo", "Mo", "Mo", "Mo", "Mo", "Mo", "Mo", "Mo", "Mo", "Mo", "Mo", "Mo", "Mo", "Mo", "Mo", "Mo", "Mo", "Mo", "Mo", "Mo", "Mo", "Mo", "Mo", "Mo", "Mo", "Mo", "Mo", "Mo", "Mo", "Mo", "Mo", "Mo", "Mo", "Mo", "Mo", "Mo", "Mo", "Mo", "Mo", "Mo", "Mo", "Mo", "Mo", "Mo", "Mo", "Mo", "Mo", "Mo", "Mo", "Mo", "Mo", "Mo", "Mo", "Mo", "Mo", "Mo", "Mo", "Mo", "Mo", "Mo", "Mo", "Mo", "Mo", "Mo", "Mo", "Mo", "Mo", "Mo", "Mo", "Mo", "Mo", "Mo", "Mo", "Mo", "Mo", "Mo", "Mo", "Mo", "Mo", "Mo", "Mo", "Mo", "Mo", "Mo", "Mo", "Mo", "Mo", "Mo", "Mo", "Mo", "Mo", "Mo"], "cell": [[12.6044, 0.0, 0.0], [0.0, 12.6044, 0.0], [0.0, 0.0, 12.6044]], "positions": [[0.000457, 0.001355, 0.004553], [1.588979, 1.589877, 1.593075], [0.000457, 0.001355, 3.163957], [1.576506, 1.577404, 4.734736], [0.000457, 0.001355, 6.306753], [1.576506, 1.577404, 7.878769], [0.000457, 0.001355, 9.449549], [1.588979, 1.589877, 11.020431], [0.000457, 3.160759, 0.004553], [1.576506, 4.731539, 1.580602], [0.000457, 3.15591, 3.159107], [1.576441, 4.728544, 4.731741], [0.000457, 3.152943, 6.306753], [1.576441, 4.728544, 7.881764], [0.000457, 3.15591, 9.454399], [1.576506, 4.731539, 11.032904], [0.000457, 6.303555, 0.004553], [1.576506, 7.875572, 1.580602], [0.000457, 6.303555, 3.156141], [1.576441, 7.878567, 4.731741], [0.000457, 6.303555, 6.306753], [1.576441, 7.878567, 7.881764], [0.000457, 6.303555, 9.457365], [1.576506, 7.875572, 11.032904], [0.000457, 9.446352, 0.004553], [1.588979, 11.017234, 1.593075], [0.000457, 9.451201, 3.159107], [1.576506, 11.029707, 4.734736], [0.000457, 9.454167, 6.306753], [1.576506, 11.029707, 7.878769], [0.000457, 9.451201, 9.454399], [1.588979, 11.017234, 11.020431], [3.159861, 0.001355, 0.004553], [4.730641, 1.577404, 1.580602], [3.155011, 0.001355, 3.159107], [4.727646, 1.577339, 4.731741], [3.152045, 0.001355, 6.306753], [4.727646, 1.577339, 7.881764], [3.155011, 0.001355, 9.454399], [4.730641, 1.577404, 11.032904], [3.155011, 3.15591, 0.004553], [4.727646, 4.728544, 1.580536], [3.151264, 3.152162, 3.155359], [4.727736, 4.728634, 4.731831], [3.151751, 3.152649, 6.306753], [4.727736, 4.728634, 7.881674], [3.151264, 3.152162, 9.458146], [4.727646, 4.728544, 11.032969], [3.152045, 6.303555, 0.004553], [4.727646, 7.878567, 1.580536], [3.151751, 6.303555, 3.155846], [4.727736, 7.878477, 4.731831], [3.15167, 6.303555, 6.306753], [4.727736, 7.878477, 7.881674], [3.151751, 6.303555, 9.457659], [4.727646, 7.878567, 11.032969], [3.155011, 9.451201, 0.004553], [4.730641, 11.029707, 1.580602], [3.151264, 9.454949, 3.155359], [4.727646, 11.029772, 4.731741], [3.151751, 9.454462, 6.306753], [4.727646, 11.029772, 7.881764], [3.151264, 9.454949, 9.458146], [4.730641, 11.029707, 11.032904], [6.302657, 0.001355, 0.004553], [7.874674, 1.577404, 1.580602], [6.302657, 0.001355, 3.156141], [7.877668, 1.577339, 4.731741], [6.302657, 0.001355, 6.306753], [7.877668, 1.577339, 7.881764], [6.302657, 0.001355, 9.457365], [7.874674, 1.577404, 11.032904], [6.302657, 3.152943, 0.004553], [7.877668, 4.728544, 1.580536], [6.302657, 3.152649, 3.155846], [7.877579, 4.728634, 4.731831], [6.302657, 3.152568, 6.306753], [7.877579, 4.728634, 7.881674], [6.302657, 3.152649, 9.457659], [7.877668, 4.728544, 11.032969], [6.302657, 6.303555, 0.004553], [7.877668, 7.878567, 1.580536], [6.302657, 6.303555, 3.155765], [7.877579, 7.878477, 4.731831], [6.302657, 6.303555, 6.306753], [7.877579, 7.878477, 7.881674], [6.302657, 6.303555, 9.45774], [7.877668, 7.878567, 11.032969], [6.302657, 9.454167, 0.004553], [7.874674, 11.029707, 1.580602], [6.302657, 9.454462, 3.155846], [7.877668, 11.029772, 4.731741], [6.302657, 9.454543, 6.306753], [7.877668, 11.029772, 7.881764], [6.302657, 9.454462, 9.457659], [7.874674, 11.029707, 11.032904], [9.445453, 0.001355, 0.004553], [11.016335, 1.589877, 1.593075], [9.450303, 0.001355, 3.159107], [11.028808, 1.577404, 4.734736], [9.453269, 0.001355, 6.306753], [11.028808, 1.577404, 7.878769], [9.450303, 0.001355, 9.454399], [11.016335, 1.589877, 11.020431], [9.450303, 3.15591, 0.004553], [11.028808, 4.731539, 1.580602], [9.454051, 3.152162, 3.155359], [11.028873, 4.728544, 4.731741], [9.453564, 3.152649, 6.306753], [11.028873, 4.728544, 7.881764], [9.454051, 3.152162, 9.458146], [11.028808, 4.731539, 11.032904], [9.453269, 6.303555, 0.004553], [11.028808, 7.875572, 1.580602], [9.453564, 6.303555, 3.155846], [11.028873, 7.878567, 4.731741], [9.453645, 6.303555, 6.306753], [11.028873, 7.878567, 7.881764], [9.453564, 6.303555, 9.457659], [11.028808, 7.875572, 11.032904], [9.450303, 9.451201, 0.004553], [11.016335, 11.017234, 1.593075], [9.454051, 9.454949, 3.155359], [11.028808, 11.029707, 4.734736], [9.453564, 9.454462, 6.306753], [11.028808, 11.029707, 7.878769], [9.454051, 9.454949, 9.458146], [11.016335, 11.017234, 11.020431]]}}, {"cell": "clean Σ3(111) tilt boundary", "k_mesh": [5, 5, 2], "energy_eV": -476871.49597638065, "stress_GPa": [[2.1327, -0.0106, -0.0031], [-0.0106, 2.119, -0.0477], [-0.0031, -0.0477, 0.9486]], "total_site_moment_bohr_magnetons": 0.0, "start_made_by": "relaxation in the learned potential PET-OMat", "start_angstrom": {"symbols": ["Mo", "Mo", "Mo", "Mo", "Mo", "Mo", "Mo", "Mo", "Mo", "Mo", "Mo", "Mo", "Mo", "Mo", "Mo", "Mo", "Mo", "Mo", "Mo", "Mo", "Mo", "Mo", "Mo", "Mo", "Mo", "Mo", "Mo", "Mo", "Mo", "Mo", "Mo", "Mo", "Mo", "Mo", "Mo", "Mo", "Mo", "Mo", "Mo", "Mo", "Mo", "Mo", "Mo", "Mo", "Mo", "Mo", "Mo", "Mo", "Mo", "Mo", "Mo", "Mo", "Mo", "Mo", "Mo", "Mo", "Mo", "Mo", "Mo", "Mo", "Mo", "Mo", "Mo", "Mo", "Mo", "Mo", "Mo", "Mo", "Mo", "Mo", "Mo", "Mo", "Mo", "Mo", "Mo", "Mo", "Mo", "Mo", "Mo", "Mo", "Mo", "Mo", "Mo", "Mo", "Mo", "Mo", "Mo", "Mo", "Mo", "Mo", "Mo", "Mo", "Mo", "Mo", "Mo", "Mo"], "cell": [[8.912657, 0.0, 0.0], [4.456328, 7.718587, 0.0], [-1.931076, 0.771859, 22.430559]], "positions": [[-0.902626, 1.562331, 17.290466], [1.399694, 2.72393, 18.512611], [3.628939, 4.012371, 19.229863], [-0.82497, 1.433999, 20.139424], [1.400977, 2.724007, 21.103054], [3.631038, 4.007791, 21.969558], [1.105023, 0.664023, 0.485486], [3.335085, 1.947806, 1.35199], [5.561031, 3.237814, 2.315621], [1.107122, 0.659443, 3.225182], [3.336367, 1.947883, 3.942433], [5.638687, 3.109482, 5.164578], [1.254547, 2.976905, 16.066221], [5.712955, 8.122096, 15.34456], [3.481143, 1.694458, 14.435229], [1.254851, 2.977047, 13.47698], [5.709964, 8.125701, 12.613772], [3.482292, 1.692371, 11.679407], [1.25377, 2.979443, 10.775637], [1.254262, 0.405406, 9.841272], [3.48121, 1.694767, 8.978065], [1.254918, 2.977355, 8.019815], [1.25127, 0.409011, 7.110484], [3.481514, 1.694908, 6.388823], [1.325538, 5.421625, 17.290466], [3.627858, 6.583223, 18.512611], [5.857103, 7.871664, 19.229863], [1.403195, 5.293293, 20.139424], [3.629141, 6.5833, 21.103054], [5.859202, 7.867084, 21.969558], [3.333187, 4.523316, 0.485486], [5.563249, 5.8071, 1.35199], [7.789195, 7.097108, 2.315621], [3.335286, 4.518736, 3.225182], [5.564531, 5.807177, 3.942433], [7.866851, 6.968776, 5.164578], [3.482712, 6.836199, 16.066221], [3.484791, 4.262803, 15.34456], [5.709307, 5.553752, 14.435229], [3.483015, 6.83634, 13.47698], [3.4818, 4.266408, 12.613772], [5.710456, 5.551664, 11.679407], [3.481934, 6.838736, 10.775637], [3.482426, 4.264699, 9.841272], [5.709375, 5.55406, 8.978065], [3.483082, 6.836649, 8.019815], [3.479435, 4.268304, 7.110484], [5.709678, 5.554202, 6.388823], [3.553702, 1.562331, 17.290466], [5.856023, 2.72393, 18.512611], [8.085267, 4.012371, 19.229863], [3.631359, 1.433999, 20.139424], [5.857305, 2.724007, 21.103054], [8.087367, 4.007791, 21.969558], [5.561351, 0.664023, 0.485486], [7.791413, 1.947806, 1.35199], [10.017359, 3.237814, 2.315621], [5.56345, 0.659443, 3.225182], [7.792695, 1.947883, 3.942433], [10.095016, 3.109482, 5.164578], [5.710876, 2.976905, 16.066221], [10.169283, 8.122096, 15.34456], [7.937472, 1.694458, 14.435229], [5.711179, 2.977047, 13.47698], [10.166292, 8.125701, 12.613772], [7.93862, 1.692371, 11.679407], [5.710098, 2.979443, 10.775637], [5.71059, 0.405406, 9.841272], [7.937539, 1.694767, 8.978065], [5.711246, 2.977355, 8.019815], [5.707599, 0.409011, 7.110484], [7.937842, 1.694908, 6.388823], [5.781867, 5.421625, 17.290466], [8.084187, 6.583223, 18.512611], [10.313432, 7.871664, 19.229863], [5.859523, 5.293293, 20.139424], [8.085469, 6.5833, 21.103054], [10.315531, 7.867084, 21.969558], [7.789516, 4.523316, 0.485486], [10.019577, 5.8071, 1.35199], [12.245523, 7.097108, 2.315621], [7.791615, 4.518736, 3.225182], [10.020859, 5.807177, 3.942433], [12.32318, 6.968776, 5.164578], [7.93904, 6.836199, 16.066221], [7.941119, 4.262803, 15.34456], [10.165636, 5.553752, 14.435229], [7.939343, 6.83634, 13.47698], [7.938128, 4.266408, 12.613772], [10.166784, 5.551664, 11.679407], [7.938262, 6.838736, 10.775637], [7.938754, 4.264699, 9.841272], [10.165703, 5.55406, 8.978065], [7.93941, 6.836649, 8.019815], [7.935763, 4.268304, 7.110484], [10.166006, 5.554202, 6.388823]]}, "relaxed_by_dft_angstrom": {"symbols": ["Mo", "Mo", "Mo", "Mo", "Mo", "Mo", "Mo", "Mo", "Mo", "Mo", "Mo", "Mo", "Mo", "Mo", "Mo", "Mo", "Mo", "Mo", "Mo", "Mo", "Mo", "Mo", "Mo", "Mo", "Mo", "Mo", "Mo", "Mo", "Mo", "Mo", "Mo", "Mo", "Mo", "Mo", "Mo", "Mo", "Mo", "Mo", "Mo", "Mo", "Mo", "Mo", "Mo", "Mo", "Mo", "Mo", "Mo", "Mo", "Mo", "Mo", "Mo", "Mo", "Mo", "Mo", "Mo", "Mo", "Mo", "Mo", "Mo", "Mo", "Mo", "Mo", "Mo", "Mo", "Mo", "Mo", "Mo", "Mo", "Mo", "Mo", "Mo", "Mo", "Mo", "Mo", "Mo", "Mo", "Mo", "Mo", "Mo", "Mo", "Mo", "Mo", "Mo", "Mo", "Mo", "Mo", "Mo", "Mo", "Mo", "Mo", "Mo", "Mo", "Mo", "Mo", "Mo", "Mo"], "cell": [[8.912657, 0.0, 0.0], [4.456328, 7.718587, 0.0], [-1.931076, 0.771859, 22.430559]], "positions": [[-0.900266, 1.562659, 17.299248], [1.403379, 2.722577, 18.505559], [3.626514, 4.017454, 19.21225], [-0.82319, 1.432791, 20.157596], [1.39836, 2.728034, 21.085466], [3.630454, 4.008203, 21.99138], [1.105607, 0.66361, 0.463664], [3.337702, 1.943779, 1.369579], [5.559251, 3.239023, 2.297448], [1.109548, 0.654359, 3.242795], [3.332682, 1.949237, 3.949485], [5.636327, 3.109155, 5.155797], [1.253321, 2.978602, 16.075356], [5.714002, 8.118224, 15.353528], [3.479322, 1.69687, 14.428457], [1.25583, 2.973703, 13.498294], [5.709014, 8.126909, 12.601157], [3.481327, 1.693572, 11.690782], [1.254734, 2.978241, 10.764262], [1.255211, 0.404198, 9.853887], [3.480231, 1.69811, 8.95675], [1.256739, 2.974943, 8.026587], [1.250223, 0.412883, 7.101516], [3.48274, 1.693211, 6.379689], [1.327898, 5.421952, 17.299248], [3.631543, 6.58187, 18.505559], [5.854678, 7.876748, 19.21225], [1.404974, 5.292084, 20.157596], [3.626524, 6.587328, 21.085466], [5.858618, 7.867497, 21.99138], [3.333771, 4.522904, 0.463664], [5.565866, 5.803073, 1.369579], [7.787415, 7.098316, 2.297448], [3.337712, 4.513653, 3.242795], [5.560846, 5.80853, 3.949485], [7.864491, 6.968448, 5.155797], [3.481485, 6.837896, 16.075356], [3.485838, 4.258931, 15.353528], [5.707486, 5.556164, 14.428457], [3.483994, 6.832996, 13.498294], [3.48085, 4.267615, 12.601157], [5.709491, 5.552866, 11.690782], [3.482898, 6.837535, 10.764262], [3.483375, 4.263492, 9.853887], [5.708395, 5.557404, 8.95675], [3.484903, 6.834237, 8.026587], [3.478387, 4.272176, 7.101516], [5.710904, 5.552505, 6.379689], [3.556062, 1.562659, 17.299248], [5.859707, 2.722577, 18.505559], [8.082842, 4.017454, 19.21225], [3.633139, 1.432791, 20.157596], [5.854688, 2.728034, 21.085466], [8.086783, 4.008203, 21.99138], [5.561936, 0.66361, 0.463664], [7.79403, 1.943779, 1.369579], [10.01558, 3.239023, 2.297448], [5.565876, 0.654359, 3.242795], [7.789011, 1.949237, 3.949485], [10.092656, 3.109155, 5.155797], [5.70965, 2.978602, 16.075356], [10.17033, 8.118224, 15.353528], [7.935651, 1.69687, 14.428457], [5.712159, 2.973703, 13.498294], [10.165342, 8.126909, 12.601157], [7.937656, 1.693572, 11.690782], [5.711063, 2.978241, 10.764262], [5.71154, 0.404198, 9.853887], [7.936559, 1.69811, 8.95675], [5.713068, 2.974943, 8.026587], [5.706552, 0.412883, 7.101516], [7.939069, 1.693211, 6.379689], [5.784226, 5.421952, 17.299248], [8.087871, 6.58187, 18.505559], [10.311006, 7.876748, 19.21225], [5.861303, 5.292084, 20.157596], [8.082852, 6.587328, 21.085466], [10.314947, 7.867497, 21.99138], [7.7901, 4.522904, 0.463664], [10.022194, 5.803073, 1.369579], [12.243744, 7.098316, 2.297448], [7.79404, 4.513653, 3.242795], [10.017175, 5.80853, 3.949485], [12.32082, 6.968448, 5.155797], [7.937814, 6.837896, 16.075356], [7.942166, 4.258931, 15.353528], [10.163815, 5.556164, 14.428457], [7.940323, 6.832996, 13.498294], [7.937178, 4.267615, 12.601157], [10.16582, 5.552866, 11.690782], [7.939227, 6.837535, 10.764262], [7.939704, 4.263492, 9.853887], [10.164723, 5.557404, 8.95675], [7.941232, 6.834237, 8.026587], [7.934716, 4.272176, 7.101516], [10.167233, 5.552505, 6.379689]]}}, {"cell": "Σ3(111) tilt boundary with one Nb", "site": "in place of one Mo, 0.1 Å from site 2, 13 neighbours at 2.70–3.26 Å and the next at 3.77", "energy_from_the_grain_eV": -0.1, "k_mesh": [5, 5, 2], "energy_eV": -476468.0230888418, "stress_GPa": [[1.8004, -0.0027, -0.0028], [-0.0027, 1.7736, -0.0551], [-0.0028, -0.0551, 0.6802]], "total_site_moment_bohr_magnetons": 0.0, "start_made_by": "relaxation in the learned potential PET-OMat", "start_angstrom": {"symbols": ["Mo", "Mo", "Mo", "Mo", "Mo", "Mo", "Mo", "Mo", "Mo", "Mo", "Mo", "Mo", "Mo", "Mo", "Mo", "Mo", "Mo", "Mo", "Mo", "Mo", "Mo", "Mo", "Mo", "Mo", "Mo", "Mo", "Mo", "Mo", "Mo", "Mo", "Mo", "Mo", "Mo", "Mo", "Mo", "Mo", "Mo", "Mo", "Mo", "Mo", "Mo", "Mo", "Mo", "Mo", "Mo", "Mo", "Mo", "Mo", "Mo", "Mo", "Mo", "Mo", "Mo", "Mo", "Mo", "Mo", "Mo", "Mo", "Mo", "Mo", "Mo", "Mo", "Mo", "Mo", "Mo", "Mo", "Mo", "Mo", "Mo", "Mo", "Mo", "Mo", "Mo", "Mo", "Mo", "Mo", "Mo", "Mo", "Mo", "Mo", "Mo", "Nb", "Mo", "Mo", "Mo", "Mo", "Mo", "Mo", "Mo", "Mo", "Mo", "Mo", "Mo", "Mo", "Mo", "Mo"], "cell": [[8.912657, 0.0, 0.0], [4.456328, 7.718587, 0.0], [-1.931076, 0.771859, 22.430559]], "positions": [[-0.898459, 1.566522, 17.302101], [1.409766, 2.730422, 18.507056], [3.633333, 4.025019, 19.2136], [-0.817685, 1.439678, 20.159294], [1.404401, 2.735946, 21.084294], [3.635377, 4.014531, 21.992431], [1.112602, 0.671745, 0.45733], [3.342977, 1.952871, 1.370205], [5.560012, 3.243135, 2.299029], [1.124492, 0.667587, 3.231975], [3.340079, 1.9563, 3.963151], [5.624142, 3.091424, 5.170231], [1.249137, 2.980668, 16.078209], [5.710297, 8.119829, 15.358239], [3.475165, 1.697913, 14.433374], [1.252191, 2.974365, 13.503168], [5.704997, 8.126732, 12.606506], [3.477664, 1.693744, 11.696728], [1.251984, 2.977767, 10.771575], [1.249919, 0.402062, 9.860693], [3.476718, 1.69851, 8.963144], [1.256163, 2.97251, 8.041064], [1.241855, 0.409255, 7.107599], [3.477263, 1.696937, 6.392343], [1.329436, 5.42493, 17.302321], [3.640988, 6.587893, 18.508167], [5.861289, 7.883953, 19.213696], [1.411425, 5.300898, 20.159678], [3.629496, 6.596682, 21.084827], [5.865269, 7.877107, 21.992474], [3.339959, 4.529539, 0.458394], [5.580377, 5.80574, 1.373334], [7.79434, 7.112548, 2.297583], [3.344517, 4.513037, 3.235642], [5.514877, 5.848788, 3.962896], [7.87107, 7.003714, 5.168805], [3.476383, 6.840599, 16.078871], [3.48212, 4.260851, 15.35841], [5.703353, 5.557193, 14.434142], [3.480242, 6.833633, 13.502421], [3.477319, 4.26852, 12.606371], [5.705685, 5.552987, 11.696334], [3.479083, 6.837153, 10.768632], [3.480095, 4.265617, 9.859916], [5.704848, 5.557347, 8.961285], [3.481301, 6.832292, 8.024459], [3.475361, 4.280904, 7.104817], [5.72544, 5.5426, 6.378304], [3.557616, 1.566386, 17.302102], [5.866463, 2.733435, 18.508368], [8.089213, 4.025094, 19.214069], [3.640607, 1.439538, 20.158845], [5.86096, 2.732708, 21.084385], [8.094862, 4.014749, 21.992707], [5.568018, 0.671549, 0.455496], [7.800659, 1.963883, 1.378331], [10.028498, 3.243167, 2.302095], [5.563147, 0.668983, 3.22628], [7.793067, 1.893456, 3.964629], [10.107974, 3.096822, 5.169219], [5.70516, 2.980382, 16.078603], [10.166787, 8.119904, 15.357939], [7.931598, 1.697961, 14.433453], [5.708166, 2.974585, 13.503115], [10.161791, 8.127039, 12.606272], [7.933936, 1.693636, 11.697759], [5.706454, 2.977877, 10.770906], [5.709498, 0.402583, 9.86015], [7.932889, 1.69805, 8.965424], [5.706149, 2.973266, 8.038923], [5.708032, 0.409546, 7.105863], [7.937408, 1.711998, 6.397647], [5.785901, 5.425476, 17.299666], [8.09145, 6.587518, 18.50833], [10.317534, 7.884194, 19.207836], [5.867556, 5.299416, 20.170144], [8.091922, 6.596322, 21.084586], [10.321111, 7.875608, 21.993877], [7.796923, 4.530503, 0.446207], [10.019603, 5.805091, 1.376014], [12.250891, 7.106608, 2.267683], [7.800564, 4.52514, 3.367353], [10.079218, 5.854024, 3.964999], [12.31803, 6.979044, 5.140534], [7.934159, 6.840657, 16.078834], [7.938666, 4.260692, 15.358607], [10.159819, 5.556836, 14.433432], [7.936589, 6.833888, 13.503115], [7.933341, 4.268287, 12.606824], [10.162224, 5.552975, 11.697007], [7.935364, 6.838362, 10.77037], [7.935872, 4.263812, 9.864179], [10.160657, 5.557098, 8.963017], [7.937018, 6.838122, 8.038074], [7.930116, 4.272193, 7.11497], [10.145075, 5.538721, 6.387561]]}, "relaxed_by_dft_angstrom": {"symbols": ["Mo", "Mo", "Mo", "Mo", "Mo", "Mo", "Mo", "Mo", "Mo", "Mo", "Mo", "Mo", "Mo", "Mo", "Mo", "Mo", "Mo", "Mo", "Mo", "Mo", "Mo", "Mo", "Mo", "Mo", "Mo", "Mo", "Mo", "Mo", "Mo", "Mo", "Mo", "Mo", "Mo", "Mo", "Mo", "Mo", "Mo", "Mo", "Mo", "Mo", "Mo", "Mo", "Mo", "Mo", "Mo", "Mo", "Mo", "Mo", "Mo", "Mo", "Mo", "Mo", "Mo", "Mo", "Mo", "Mo", "Mo", "Mo", "Mo", "Mo", "Mo", "Mo", "Mo", "Mo", "Mo", "Mo", "Mo", "Mo", "Mo", "Mo", "Mo", "Mo", "Mo", "Mo", "Mo", "Mo", "Mo", "Mo", "Mo", "Mo", "Mo", "Nb", "Mo", "Mo", "Mo", "Mo", "Mo", "Mo", "Mo", "Mo", "Mo", "Mo", "Mo", "Mo", "Mo", "Mo"], "cell": [[8.912657, 0.0, 0.0], [4.456328, 7.718587, 0.0], [-1.931076, 0.771859, 22.430559]], "positions": [[-0.898228, 1.568229, 17.302181], [1.407272, 2.732934, 18.506202], [3.631673, 4.026529, 19.213393], [-0.81983, 1.44194, 20.157925], [1.404073, 2.736774, 21.084032], [3.634159, 4.01561, 21.991975], [1.113245, 0.674688, 0.457424], [3.342182, 1.953335, 1.368031], [5.560993, 3.242899, 2.299088], [1.121914, 0.668675, 3.229126], [3.340255, 1.957438, 3.957093], [5.622025, 3.094836, 5.167937], [1.251767, 2.976589, 16.076494], [5.71193, 8.116357, 15.361208], [3.476091, 1.695526, 14.430425], [1.25395, 2.97297, 13.504462], [5.705048, 8.125378, 12.606477], [3.478658, 1.692389, 11.69702], [1.253259, 2.977533, 10.77135], [1.248774, 0.401297, 9.861273], [3.477152, 1.69853, 8.958324], [1.260271, 2.971573, 8.045082], [1.240732, 0.408414, 7.102271], [3.480864, 1.691845, 6.388643], [1.328726, 5.425906, 17.300626], [3.642123, 6.589565, 18.5097], [5.859964, 7.886228, 19.214234], [1.409996, 5.304456, 20.15768], [3.626523, 6.598824, 21.082705], [5.864378, 7.878879, 21.992033], [3.338816, 4.52906, 0.458526], [5.580666, 5.805411, 1.372801], [7.794117, 7.110804, 2.297262], [3.341643, 4.513325, 3.231571], [5.508696, 5.849565, 3.963996], [7.87097, 7.000161, 5.171444], [3.476174, 6.837224, 16.080531], [3.484589, 4.258104, 15.360712], [5.704643, 5.554857, 14.433231], [3.481928, 6.832195, 13.50331], [3.478195, 4.267752, 12.606334], [5.706968, 5.552093, 11.699092], [3.47955, 6.836969, 10.768519], [3.480841, 4.266724, 9.861153], [5.70385, 5.558214, 8.962666], [3.482296, 6.831719, 8.016496], [3.476517, 4.279138, 7.098592], [5.735128, 5.539159, 6.380068], [3.55721, 1.567709, 17.301643], [5.863804, 2.739999, 18.510064], [8.087715, 4.026693, 19.213736], [3.639468, 1.442061, 20.157071], [5.860416, 2.730907, 21.083243], [8.094483, 4.015631, 21.992517], [5.566027, 0.673682, 0.455769], [7.800433, 1.969217, 1.38102], [10.025539, 3.244143, 2.304543], [5.564108, 0.666756, 3.2228], [7.791533, 1.887657, 3.967451], [10.1111, 3.098071, 5.169799], [5.707142, 2.9735, 16.078061], [10.168869, 8.117216, 15.35799], [7.933753, 1.695342, 14.432436], [5.708663, 2.973432, 13.504586], [10.16323, 8.125731, 12.606406], [7.934644, 1.693197, 11.700305], [5.705769, 2.977548, 10.77128], [5.7121, 0.401644, 9.860841], [7.933878, 1.696317, 8.968154], [5.705284, 2.973763, 8.04276], [5.71159, 0.40864, 7.103238], [7.938814, 1.720638, 6.40328], [5.78652, 5.425564, 17.30173], [8.085439, 6.589378, 18.509887], [10.316369, 7.885387, 19.20094], [5.866465, 5.30194, 20.170189], [8.094096, 6.598647, 21.082992], [10.319733, 7.878399, 21.991649], [7.795717, 4.532367, 0.448085], [10.016366, 5.803232, 1.377013], [12.250269, 7.106941, 2.259289], [7.793802, 4.531396, 3.376435], [10.082102, 5.853562, 3.967865], [12.313297, 6.984108, 5.11896], [7.938641, 6.837461, 16.078986], [7.939275, 4.258093, 15.359497], [10.161419, 5.553943, 14.432041], [7.937143, 6.833098, 13.504849], [7.933703, 4.266801, 12.60765], [10.162372, 5.5521, 11.699788], [7.935868, 6.839346, 10.771948], [7.936351, 4.263651, 9.866721], [10.163457, 5.557822, 8.965165], [7.937278, 6.838214, 8.043251], [7.931993, 4.27169, 7.133421], [10.138439, 5.535931, 6.392856]]}}, {"cell": "Σ3(111) tilt boundary with one Nb", "site": "in place of one Mo, 0.0 Å from site 3, 14 neighbours at 2.78–3.32 Å and the next at 4.46", "energy_from_the_grain_eV": -0.097, "k_mesh": [5, 5, 2], "energy_eV": -476468.0176416646, "stress_GPa": [[1.7573, -0.0062, 0.0681], [-0.0062, 1.7428, -0.1638], [0.0681, -0.1638, 0.4492]], "total_site_moment_bohr_magnetons": 0.0, "start_made_by": "relaxation in the learned potential PET-OMat", "start_angstrom": {"symbols": ["Mo", "Mo", "Mo", "Mo", "Mo", "Mo", "Mo", "Mo", "Mo", "Mo", "Mo", "Mo", "Mo", "Mo", "Mo", "Mo", "Mo", "Mo", "Mo", "Mo", "Mo", "Mo", "Mo", "Mo", "Mo", "Mo", "Mo", "Mo", "Mo", "Mo", "Mo", "Mo", "Mo", "Mo", "Mo", "Mo", "Mo", "Mo", "Mo", "Mo", "Mo", "Mo", "Mo", "Mo", "Mo", "Mo", "Mo", "Mo", "Nb", "Mo", "Mo", "Mo", "Mo", "Mo", "Mo", "Mo", "Mo", "Mo", "Mo", "Mo", "Mo", "Mo", "Mo", "Mo", "Mo", "Mo", "Mo", "Mo", "Mo", "Mo", "Mo", "Mo", "Mo", "Mo", "Mo", "Mo", "Mo", "Mo", "Mo", "Mo", "Mo", "Mo", "Mo", "Mo", "Mo", "Mo", "Mo", "Mo", "Mo", "Mo", "Mo", "Mo", "Mo", "Mo", "Mo", "Mo"], "cell": [[8.912657, 0.0, 0.0], [4.456328, 7.718587, 0.0], [-1.931076, 0.771859, 22.430559]], "positions": [[-0.898539, 1.554704, 17.303559], [1.372104, 2.759025, 18.524315], [3.621154, 4.041486, 19.229109], [-0.830422, 1.449002, 20.176504], [1.390617, 2.749764, 21.098455], [3.624948, 4.030928, 22.00597], [1.100262, 0.682204, 0.475045], [3.332409, 1.962367, 1.380594], [5.554398, 3.255828, 2.306395], [1.105154, 0.671499, 3.253921], [3.328717, 1.966929, 3.957923], [5.637291, 3.113819, 5.162034], [1.246247, 2.976293, 16.08216], [5.718982, 8.107276, 15.345504], [3.487171, 1.684108, 14.410161], [1.260102, 2.964344, 13.498032], [5.713551, 8.115104, 12.596496], [3.487211, 1.683858, 11.695584], [1.260406, 2.968941, 10.76374], [1.261808, 0.395952, 9.855119], [3.485594, 1.690415, 8.95717], [1.262123, 2.967544, 8.029034], [1.2551, 0.406936, 7.102907], [3.487583, 1.687597, 6.383694], [1.339526, 5.432661, 17.302739], [3.625196, 6.606541, 18.514673], [5.848154, 7.896273, 19.230556], [1.402261, 5.317594, 20.175402], [3.620781, 6.607213, 21.096583], [5.85083, 7.885789, 22.006201], [3.328597, 4.54205, 0.475037], [5.560666, 5.821717, 1.38099], [7.783722, 7.11684, 2.306749], [3.333483, 4.530759, 3.253374], [5.556894, 5.82598, 3.957328], [7.865455, 6.972494, 5.16263], [3.489513, 6.824656, 16.076509], [3.492654, 4.249307, 15.345007], [5.709427, 5.546138, 14.420051], [3.490262, 6.822785, 13.496467], [3.487411, 4.258827, 12.596306], [5.715284, 5.542946, 11.689132], [3.488808, 6.828072, 10.761965], [3.489306, 4.253759, 9.855031], [5.713698, 5.549462, 8.957412], [3.49006, 6.826777, 8.029086], [3.483155, 4.266339, 7.102738], [5.715576, 5.547205, 6.383371], [3.558307, 1.567841, 17.304873], [5.87337, 2.755934, 18.516095], [8.07563, 4.040654, 19.219078], [3.62676, 1.454811, 20.188015], [5.85079, 2.749857, 21.096569], [8.081276, 4.027961, 22.003301], [5.556881, 0.682251, 0.468155], [7.788873, 1.962474, 1.379722], [10.01071, 3.256903, 2.307491], [5.561469, 0.671205, 3.254725], [7.784591, 1.966799, 3.957478], [10.093719, 3.113664, 5.162218], [5.736829, 2.979551, 16.075321], [10.179012, 8.106471, 15.34602], [7.943715, 1.680093, 14.421854], [5.720993, 2.964021, 13.496163], [10.1744, 8.114884, 12.59652], [7.944054, 1.683435, 11.689218], [5.717389, 2.968785, 10.763276], [5.716489, 0.396049, 9.854994], [7.942141, 1.690189, 8.957564], [5.718528, 2.967412, 8.028876], [5.711787, 0.407014, 7.102734], [7.944239, 1.687705, 6.38297], [5.774889, 5.433462, 17.303729], [8.082159, 6.587504, 18.509427], [10.306165, 7.8969, 19.230383], [5.851293, 5.316584, 20.175431], [8.076836, 6.604733, 21.094665], [10.311266, 7.885915, 22.006153], [7.785005, 4.541941, 0.475074], [10.017053, 5.821488, 1.379188], [12.238061, 7.116941, 2.306695], [7.78984, 4.53083, 3.253365], [10.013412, 5.826006, 3.957493], [12.321933, 6.972629, 5.162252], [7.944562, 6.79594, 16.067455], [7.949995, 4.24581, 15.354945], [10.176083, 5.545075, 14.420638], [7.947029, 6.820049, 13.494517], [7.943841, 4.256551, 12.598797], [10.172291, 5.542757, 11.689041], [7.945261, 6.827856, 10.762728], [7.945496, 4.254689, 9.854253], [10.170261, 5.549434, 8.957422], [7.946465, 6.826687, 8.029115], [7.939565, 4.266161, 7.103033], [10.171794, 5.547168, 6.383129]]}, "relaxed_by_dft_angstrom": {"symbols": ["Mo", "Mo", "Mo", "Mo", "Mo", "Mo", "Mo", "Mo", "Mo", "Mo", "Mo", "Mo", "Mo", "Mo", "Mo", "Mo", "Mo", "Mo", "Mo", "Mo", "Mo", "Mo", "Mo", "Mo", "Mo", "Mo", "Mo", "Mo", "Mo", "Mo", "Mo", "Mo", "Mo", "Mo", "Mo", "Mo", "Mo", "Mo", "Mo", "Mo", "Mo", "Mo", "Mo", "Mo", "Mo", "Mo", "Mo", "Mo", "Nb", "Mo", "Mo", "Mo", "Mo", "Mo", "Mo", "Mo", "Mo", "Mo", "Mo", "Mo", "Mo", "Mo", "Mo", "Mo", "Mo", "Mo", "Mo", "Mo", "Mo", "Mo", "Mo", "Mo", "Mo", "Mo", "Mo", "Mo", "Mo", "Mo", "Mo", "Mo", "Mo", "Mo", "Mo", "Mo", "Mo", "Mo", "Mo", "Mo", "Mo", "Mo", "Mo", "Mo", "Mo", "Mo", "Mo", "Mo"], "cell": [[8.912657, 0.0, 0.0], [4.456328, 7.718587, 0.0], [-1.931076, 0.771859, 22.430559]], "positions": [[-0.899688, 1.55661, 17.302955], [1.368283, 2.762553, 18.528034], [3.61914, 4.040281, 19.23409], [-0.832614, 1.451017, 20.179511], [1.389482, 2.751588, 21.10221], [3.623483, 4.033353, 22.009306], [1.098903, 0.685487, 0.477486], [3.332962, 1.963566, 1.384304], [5.55422, 3.257716, 2.307164], [1.104457, 0.672473, 3.259916], [3.328858, 1.967846, 3.958063], [5.636267, 3.116051, 5.161638], [1.249559, 2.971209, 16.081128], [5.720719, 8.104159, 15.341694], [3.488941, 1.680862, 14.410796], [1.26218, 2.962641, 13.495614], [5.715079, 8.112391, 12.593866], [3.488974, 1.682045, 11.692933], [1.262015, 2.967357, 10.760476], [1.262768, 0.394896, 9.85457], [3.485946, 1.689484, 8.953845], [1.262452, 2.966458, 8.026319], [1.254535, 0.40552, 7.096951], [3.488007, 1.686237, 6.382523], [1.338517, 5.433258, 17.303802], [3.623426, 6.606269, 18.516089], [5.846116, 7.897955, 19.235185], [1.400516, 5.321631, 20.17937], [3.62073, 6.608403, 21.09975], [5.849329, 7.888952, 22.008686], [3.326964, 4.545455, 0.477796], [5.559957, 5.823907, 1.384518], [7.78344, 7.11906, 2.307804], [3.332442, 4.531793, 3.259082], [5.557156, 5.826185, 3.95816], [7.863972, 6.974221, 5.162371], [3.491192, 6.823477, 16.075368], [3.493816, 4.248902, 15.34125], [5.710949, 5.542978, 14.41552], [3.491661, 6.822096, 13.493993], [3.489232, 4.256974, 12.594234], [5.716986, 5.540894, 11.687458], [3.49004, 6.826422, 10.759219], [3.489918, 4.252462, 9.854348], [5.714328, 5.548467, 8.954661], [3.490415, 6.825808, 8.027913], [3.483088, 4.265115, 7.096681], [5.7158, 5.546409, 6.383745], [3.556752, 1.567442, 17.302424], [5.870906, 2.758402, 18.518883], [8.07339, 4.041837, 19.233467], [3.624587, 1.458275, 20.183026], [5.850296, 2.75149, 21.100286], [8.080139, 4.030603, 22.007031], [5.555975, 0.685074, 0.470844], [7.787753, 1.963839, 1.383877], [10.010526, 3.258635, 2.309606], [5.561023, 0.672037, 3.263204], [7.78511, 1.967875, 3.95831], [10.092178, 3.115275, 5.16159], [5.737892, 2.974631, 16.072921], [10.179689, 8.10431, 15.342466], [7.946301, 1.678144, 14.415929], [5.722428, 2.962712, 13.493463], [10.175652, 8.112602, 12.593264], [7.94553, 1.681911, 11.686865], [5.717571, 2.96728, 10.759623], [5.71727, 0.394881, 9.85467], [7.942589, 1.688771, 8.955763], [5.718571, 2.966487, 8.026887], [5.711201, 0.40546, 7.097288], [7.943681, 1.686376, 6.383275], [5.775488, 5.432742, 17.305277], [8.079247, 6.590672, 18.511732], [10.305706, 7.897213, 19.236156], [5.850038, 5.319696, 20.179624], [8.076258, 6.607239, 21.098311], [10.310528, 7.888884, 22.008136], [7.784383, 4.54497, 0.478142], [10.016441, 5.824239, 1.383325], [12.23726, 7.119094, 2.30829], [7.788885, 4.531871, 3.258801], [10.012961, 5.826168, 3.958353], [12.320888, 6.974189, 5.161766], [7.947357, 6.793035, 16.064534], [7.951177, 4.243103, 15.343082], [10.178972, 5.541328, 14.415634], [7.948665, 6.818107, 13.491646], [7.945312, 4.254601, 12.595953], [10.17379, 5.540736, 11.687163], [7.946176, 6.827463, 10.75911], [7.946358, 4.253523, 9.853011], [10.170821, 5.54834, 8.955441], [7.947055, 6.826098, 8.027267], [7.939312, 4.264622, 7.099371], [10.172184, 5.546003, 6.383437]]}}, {"cell": "Σ3(111) tilt boundary with one Nb", "site": "in place of one Mo, 0.0 Å from site 4, 14 neighbours at 2.75–3.17 Å and the next at 4.45", "energy_from_the_grain_eV": 0.04, "k_mesh": [5, 5, 2], "energy_eV": -476467.8833071791, "stress_GPa": [[1.7314, -0.0108, 0.0002], [-0.0108, 1.7133, -0.042], [0.0002, -0.042, 0.6628]], "total_site_moment_bohr_magnetons": 0.0, "start_made_by": "relaxation in the learned potential PET-OMat", "start_angstrom": {"symbols": ["Mo", "Mo", "Mo", "Mo", "Mo", "Mo", "Mo", "Mo", "Mo", "Mo", "Mo", "Mo", "Mo", "Mo", "Mo", "Mo", "Mo", "Mo", "Mo", "Mo", "Mo", "Mo", "Mo", "Mo", "Mo", "Mo", "Mo", "Mo", "Mo", "Mo", "Mo", "Mo", "Mo", "Mo", "Mo", "Mo", "Mo", "Mo", "Mo", "Mo", "Mo", "Mo", "Mo", "Mo", "Mo", "Mo", "Mo", "Mo", "Mo", "Mo", "Mo", "Mo", "Mo", "Mo", "Mo", "Mo", "Mo", "Mo", "Mo", "Mo", "Mo", "Mo", "Mo", "Mo", "Mo", "Mo", "Mo", "Mo", "Mo", "Mo", "Mo", "Mo", "Mo", "Mo", "Mo", "Mo", "Mo", "Mo", "Mo", "Mo", "Nb", "Mo", "Mo", "Mo", "Mo", "Mo", "Mo", "Mo", "Mo", "Mo", "Mo", "Mo", "Mo", "Mo", "Mo", "Mo"], "cell": [[8.912657, 0.0, 0.0], [4.456328, 7.718587, 0.0], [-1.931076, 0.771859, 22.430559]], "positions": [[-0.899721, 1.565476, 17.301582], [1.40891, 2.730045, 18.50398], [3.631965, 4.024913, 19.210661], [-0.816276, 1.44113, 20.153733], [1.403129, 2.735116, 21.082048], [3.632122, 4.013705, 21.986319], [1.11524, 0.67294, 0.459961], [3.342303, 1.951026, 1.364181], [5.562488, 3.245323, 2.300619], [1.134682, 0.672772, 3.258686], [3.338119, 1.95661, 3.946863], [5.640284, 3.113999, 5.17212], [1.249309, 2.981465, 16.076558], [5.711147, 8.120592, 15.357562], [3.476042, 1.698354, 14.433644], [1.252915, 2.975137, 13.50221], [5.706504, 8.12819, 12.606611], [3.478728, 1.694604, 11.696843], [1.251969, 2.979262, 10.77085], [1.253058, 0.405202, 9.861736], [3.477718, 1.699339, 8.963731], [1.254276, 2.976044, 8.03685], [1.252255, 0.415922, 7.111694], [3.478817, 1.696698, 6.382293], [1.329373, 5.426405, 17.302014], [3.636524, 6.589514, 18.506132], [5.860001, 7.883823, 19.210499], [1.409932, 5.29752, 20.153877], [3.634577, 6.592743, 21.0844], [5.863515, 7.877981, 21.986249], [3.33881, 4.524106, 0.459863], [5.586764, 5.801314, 1.369565], [7.792142, 7.106805, 2.300191], [3.342775, 4.499078, 3.259099], [5.57935, 5.807839, 3.963608], [7.866088, 6.969713, 5.169763], [3.47836, 6.840338, 16.077512], [3.482909, 4.261094, 15.35777], [5.704192, 5.557591, 14.433283], [3.481084, 6.834529, 13.501918], [3.478069, 4.268473, 12.60668], [5.707063, 5.553803, 11.69757], [3.480308, 6.838542, 10.771581], [3.48098, 4.264173, 9.861848], [5.706252, 5.558563, 8.964914], [3.48283, 6.835204, 8.036139], [3.476731, 4.270353, 7.113089], [5.707921, 5.554532, 6.392387], [3.558147, 1.565668, 17.301516], [5.865094, 2.73007, 18.506226], [8.088126, 4.024933, 19.21035], [3.6364, 1.441018, 20.153901], [5.859508, 2.739031, 21.084404], [8.095102, 4.013673, 21.986401], [5.562835, 0.672928, 0.459833], [7.798438, 1.970772, 1.367302], [10.022484, 3.244759, 2.300663], [5.551257, 0.672866, 3.257471], [7.794401, 1.971241, 3.963175], [10.091242, 3.1143, 5.173784], [5.70598, 2.981038, 16.078062], [10.167455, 8.120203, 15.357583], [7.932204, 1.698239, 14.43324], [5.709177, 2.974996, 13.502705], [10.162271, 8.128243, 12.606437], [7.934996, 1.694808, 11.697276], [5.708693, 2.979076, 10.770996], [5.709063, 0.40521, 9.861258], [7.934167, 1.698643, 8.963806], [5.710403, 2.975417, 8.036588], [5.699744, 0.416925, 7.109347], [7.936704, 1.692865, 6.389409], [5.785331, 5.425416, 17.301842], [8.093473, 6.589388, 18.506077], [10.316208, 7.884249, 19.218745], [5.866376, 5.299383, 20.157637], [8.08432, 6.592682, 21.084306], [10.319903, 7.874639, 21.977259], [7.79514, 4.529422, 0.466855], [10.010023, 5.801189, 1.368486], [12.250218, 7.103275, 2.311912], [7.798636, 4.520233, 3.250348], [10.008468, 5.807422, 3.962455], [12.327889, 6.962099, 5.205281], [7.933835, 6.840314, 16.077853], [7.939104, 4.261153, 15.357605], [10.160733, 5.557896, 14.43338], [7.9376, 6.834651, 13.502641], [7.934595, 4.268774, 12.606631], [10.16307, 5.553892, 11.697354], [7.936769, 6.838369, 10.770882], [7.937456, 4.264396, 9.861023], [10.162708, 5.558959, 8.964043], [7.939068, 6.835909, 8.035798], [7.933296, 4.273344, 7.109575], [10.16657, 5.555311, 6.389892]]}, "relaxed_by_dft_angstrom": {"symbols": ["Mo", "Mo", "Mo", "Mo", "Mo", "Mo", "Mo", "Mo", "Mo", "Mo", "Mo", "Mo", "Mo", "Mo", "Mo", "Mo", "Mo", "Mo", "Mo", "Mo", "Mo", "Mo", "Mo", "Mo", "Mo", "Mo", "Mo", "Mo", "Mo", "Mo", "Mo", "Mo", "Mo", "Mo", "Mo", "Mo", "Mo", "Mo", "Mo", "Mo", "Mo", "Mo", "Mo", "Mo", "Mo", "Mo", "Mo", "Mo", "Mo", "Mo", "Mo", "Mo", "Mo", "Mo", "Mo", "Mo", "Mo", "Mo", "Mo", "Mo", "Mo", "Mo", "Mo", "Mo", "Mo", "Mo", "Mo", "Mo", "Mo", "Mo", "Mo", "Mo", "Mo", "Mo", "Mo", "Mo", "Mo", "Mo", "Mo", "Mo", "Nb", "Mo", "Mo", "Mo", "Mo", "Mo", "Mo", "Mo", "Mo", "Mo", "Mo", "Mo", "Mo", "Mo", "Mo", "Mo"], "cell": [[8.912657, 0.0, 0.0], [4.456328, 7.718587, 0.0], [-1.931076, 0.771859, 22.430559]], "positions": [[-0.899876, 1.566111, 17.302366], [1.406332, 2.731892, 18.506069], [3.63021, 4.025317, 19.211326], [-0.817415, 1.442747, 20.153382], [1.402661, 2.735479, 21.080802], [3.630318, 4.014659, 21.986394], [1.111792, 0.673409, 0.458793], [3.341859, 1.952091, 1.366474], [5.563352, 3.247808, 2.300393], [1.128848, 0.673632, 3.25498], [3.336687, 1.958002, 3.944521], [5.638819, 3.114399, 5.17336], [1.252376, 2.977717, 16.076998], [5.713191, 8.118515, 15.358413], [3.478111, 1.696452, 14.433208], [1.254139, 2.974291, 13.503064], [5.707536, 8.127033, 12.606927], [3.479496, 1.693785, 11.698221], [1.252788, 2.978392, 10.770904], [1.25399, 0.404422, 9.862083], [3.478682, 1.698338, 8.962486], [1.254377, 2.974851, 8.0377], [1.251751, 0.413606, 7.112138], [3.480159, 1.695749, 6.376262], [1.329723, 5.427562, 17.303041], [3.633603, 6.591023, 18.507317], [5.858525, 7.884741, 19.210634], [1.40864, 5.299074, 20.153202], [3.63574, 6.592427, 21.0857], [5.862411, 7.880502, 21.986882], [3.337933, 4.528131, 0.458512], [5.585571, 5.802637, 1.368275], [7.791296, 7.10657, 2.300009], [3.340642, 4.504241, 3.25439], [5.575569, 5.811674, 3.963373], [7.865118, 6.974325, 5.169741], [3.481592, 6.836847, 16.077038], [3.484834, 4.258929, 15.358686], [5.706159, 5.555645, 14.432103], [3.482304, 6.833791, 13.503687], [3.479039, 4.267394, 12.606991], [5.707356, 5.553102, 11.698897], [3.480729, 6.838233, 10.771784], [3.481582, 4.2632, 9.862292], [5.706456, 5.557854, 8.965634], [3.48237, 6.834515, 8.038059], [3.477349, 4.269625, 7.114967], [5.708, 5.551686, 6.392888], [3.558554, 1.566376, 17.301924], [5.862867, 2.730089, 18.507764], [8.086615, 4.025394, 19.211504], [3.634435, 1.442956, 20.153696], [5.858763, 2.741616, 21.084458], [8.095365, 4.014168, 21.986038], [5.564753, 0.67292, 0.459092], [7.79751, 1.971389, 1.365335], [10.019704, 3.247574, 2.300569], [5.552508, 0.673661, 3.255984], [7.793091, 1.967541, 3.958075], [10.090559, 3.115232, 5.175767], [5.708774, 2.97871, 16.07793], [10.169401, 8.118205, 15.360399], [7.934089, 1.696608, 14.432584], [5.710946, 2.974019, 13.503799], [10.163391, 8.126965, 12.607043], [7.935933, 1.693457, 11.698421], [5.709134, 2.97824, 10.7709], [5.708905, 0.404492, 9.862184], [7.934721, 1.69768, 8.963164], [5.711238, 2.973819, 8.037333], [5.702868, 0.413605, 7.108914], [7.937995, 1.693223, 6.387558], [5.785688, 5.426173, 17.302797], [8.092404, 6.59126, 18.507414], [10.314763, 7.884409, 19.223897], [5.864929, 5.301299, 20.15996], [8.081835, 6.592438, 21.084983], [10.319168, 7.87585, 21.972135], [7.794669, 4.530621, 0.470308], [10.009267, 5.802694, 1.366378], [12.249764, 7.102783, 2.312869], [7.797178, 4.522686, 3.25353], [10.011406, 5.812421, 3.959586], [12.324231, 6.969837, 5.192081], [7.935868, 6.836631, 16.077397], [7.941562, 4.258871, 15.359701], [10.16236, 5.556023, 14.432803], [7.939043, 6.83348, 13.503479], [7.935486, 4.267771, 12.606489], [10.164451, 5.553082, 11.698594], [7.937429, 6.838227, 10.770622], [7.937674, 4.264069, 9.862225], [10.1632, 5.55798, 8.964109], [7.939996, 6.835272, 8.035231], [7.933171, 4.271887, 7.114191], [10.166821, 5.551056, 6.388318]]}}, {"cell": "clean Σ5(310) tilt boundary", "k_mesh": [4, 3, 2], "energy_eV": -536478.7036538422, "stress_GPa": [[3.341, 0.0, -0.0], [0.0, 1.9473, -0.0], [-0.0, -0.0, 0.4191]], "total_site_moment_bohr_magnetons": 0.0, "start_made_by": "relaxation in the learned potential PET-OMat", "start_angstrom": {"symbols": ["Mo", "Mo", "Mo", "Mo", "Mo", "Mo", "Mo", "Mo", "Mo", "Mo", "Mo", "Mo", "Mo", "Mo", "Mo", "Mo", "Mo", "Mo", "Mo", "Mo", "Mo", "Mo", "Mo", "Mo", "Mo", "Mo", "Mo", "Mo", "Mo", "Mo", "Mo", "Mo", "Mo", "Mo", "Mo", "Mo", "Mo", "Mo", "Mo", "Mo", "Mo", "Mo", "Mo", "Mo", "Mo", "Mo", "Mo", "Mo", "Mo", "Mo", "Mo", "Mo", "Mo", "Mo", "Mo", "Mo", "Mo", "Mo", "Mo", "Mo", "Mo", "Mo", "Mo", "Mo", "Mo", "Mo", "Mo", "Mo", "Mo", "Mo", "Mo", "Mo", "Mo", "Mo", "Mo", "Mo", "Mo", "Mo", "Mo", "Mo", "Mo", "Mo", "Mo", "Mo", "Mo", "Mo", "Mo", "Mo", "Mo", "Mo", "Mo", "Mo", "Mo", "Mo", "Mo", "Mo", "Mo", "Mo", "Mo", "Mo", "Mo", "Mo", "Mo", "Mo", "Mo", "Mo", "Mo", "Mo"], "cell": [[9.4533, 0.0, 0.0], [0.0, 9.964653, 0.0], [0.0, 0.0, 18.447028]], "positions": [[1.595761, 3.231498, 14.533209], [3.253524, 1.236072, 15.439747], [3.229547, 4.246029, 16.446156], [1.664673, 2.236497, 17.459469], [0.089123, 0.262707, 18.42249], [3.229547, 3.235501, 0.988775], [1.677974, 1.263132, 1.995184], [1.595761, 4.250032, 2.901722], [3.5426, 2.213315, 4.105708], [1.96705, 0.285889, 13.329222], [2.338338, 3.231498, 12.125236], [0.680576, 1.236072, 11.218698], [3.855652, 4.246029, 10.212289], [2.269427, 2.236497, 9.198976], [0.693877, 0.262707, 8.235955], [3.855652, 3.235501, 7.222642], [2.256126, 1.263132, 6.216233], [2.338338, 4.250032, 5.309695], [3.171311, 8.213825, 14.533209], [4.829074, 6.218399, 15.439747], [4.805097, 9.228356, 16.446156], [3.240223, 7.218823, 17.459469], [1.664673, 5.245033, 18.42249], [4.805097, 8.217828, 0.988775], [3.253524, 6.245458, 1.995184], [3.171311, 9.232358, 2.901722], [5.11815, 7.195641, 4.105708], [3.5426, 5.268216, 13.329222], [3.913888, 8.213825, 12.125236], [2.256126, 6.218399, 11.218698], [5.431202, 9.228356, 10.212289], [3.844977, 7.218823, 9.198976], [2.269427, 5.245033, 8.235955], [5.431202, 8.217828, 7.222642], [3.831676, 6.245458, 6.216233], [3.913888, 9.232358, 5.309695], [4.746861, 3.231498, 14.533209], [6.404624, 1.236072, 15.439747], [6.380647, 4.246029, 16.446156], [4.815773, 2.236497, 17.459469], [3.240223, 0.262707, 18.42249], [6.380647, 3.235501, 0.988775], [4.829074, 1.263132, 1.995184], [4.746861, 4.250032, 2.901722], [6.6937, 2.213315, 4.105708], [5.11815, 0.285889, 13.329222], [5.489438, 3.231498, 12.125236], [3.831676, 1.236072, 11.218698], [7.006752, 4.246029, 10.212289], [5.420527, 2.236497, 9.198976], [3.844977, 0.262707, 8.235955], [7.006752, 3.235501, 7.222642], [5.407226, 1.263132, 6.216233], [5.489438, 4.250032, 5.309695], [6.322411, 8.213825, 14.533209], [7.980174, 6.218399, 15.439747], [7.956197, 9.228356, 16.446156], [6.391323, 7.218823, 17.459469], [4.815773, 5.245033, 18.42249], [7.956197, 8.217828, 0.988775], [6.404624, 6.245458, 1.995184], [6.322411, 9.232358, 2.901722], [8.26925, 7.195641, 4.105708], [6.6937, 5.268216, 13.329222], [7.064988, 8.213825, 12.125236], [5.407226, 6.218399, 11.218698], [8.582302, 9.228356, 10.212289], [6.996077, 7.218823, 9.198976], [5.420527, 5.245033, 8.235955], [8.582302, 8.217828, 7.222642], [6.982776, 6.245458, 6.216233], [7.064988, 9.232358, 5.309695], [7.897961, 3.231498, 14.533209], [0.102424, 1.236072, 15.439747], [0.078447, 4.246029, 16.446156], [7.966873, 2.236497, 17.459469], [6.391323, 0.262707, 18.42249], [0.078447, 3.235501, 0.988775], [7.980174, 1.263132, 1.995184], [7.897961, 4.250032, 2.901722], [0.3915, 2.213315, 4.105708], [8.26925, 0.285889, 13.329222], [8.640538, 3.231498, 12.125236], [6.982776, 1.236072, 11.218698], [0.704552, 4.246029, 10.212289], [8.571627, 2.236497, 9.198976], [6.996077, 0.262707, 8.235955], [0.704552, 3.235501, 7.222642], [8.558326, 1.263132, 6.216233], [8.640538, 4.250032, 5.309695], [0.020211, 8.213825, 14.533209], [1.677974, 6.218399, 15.439747], [1.653997, 9.228356, 16.446156], [0.089123, 7.218823, 17.459469], [7.966873, 5.245033, 18.42249], [1.653997, 8.217828, 0.988775], [0.102424, 6.245458, 1.995184], [0.020211, 9.232358, 2.901722], [1.96705, 7.195641, 4.105708], [0.3915, 5.268216, 13.329222], [0.762788, 8.213825, 12.125236], [8.558326, 6.218399, 11.218698], [2.280102, 9.228356, 10.212289], [0.693877, 7.218823, 9.198976], [8.571627, 5.245033, 8.235955], [2.280102, 8.217828, 7.222642], [0.680576, 6.245458, 6.216233], [0.762788, 9.232358, 5.309695]]}, "relaxed_by_dft_angstrom": {"symbols": ["Mo", "Mo", "Mo", "Mo", "Mo", "Mo", "Mo", "Mo", "Mo", "Mo", "Mo", "Mo", "Mo", "Mo", "Mo", "Mo", "Mo", "Mo", "Mo", "Mo", "Mo", "Mo", "Mo", "Mo", "Mo", "Mo", "Mo", "Mo", "Mo", "Mo", "Mo", "Mo", "Mo", "Mo", "Mo", "Mo", "Mo", "Mo", "Mo", "Mo", "Mo", "Mo", "Mo", "Mo", "Mo", "Mo", "Mo", "Mo", "Mo", "Mo", "Mo", "Mo", "Mo", "Mo", "Mo", "Mo", "Mo", "Mo", "Mo", "Mo", "Mo", "Mo", "Mo", "Mo", "Mo", "Mo", "Mo", "Mo", "Mo", "Mo", "Mo", "Mo", "Mo", "Mo", "Mo", "Mo", "Mo", "Mo", "Mo", "Mo", "Mo", "Mo", "Mo", "Mo", "Mo", "Mo", "Mo", "Mo", "Mo", "Mo", "Mo", "Mo", "Mo", "Mo", "Mo", "Mo", "Mo", "Mo", "Mo", "Mo", "Mo", "Mo", "Mo", "Mo", "Mo", "Mo", "Mo", "Mo"], "cell": [[9.4533, 0.0, 0.0], [0.0, 9.964653, 0.0], [0.0, 0.0, 18.447028]], "positions": [[1.545399, 3.231397, 14.525687], [3.215386, 1.236383, 15.444027], [3.210681, 4.246553, 16.451432], [1.638104, 2.239576, 17.453276], [0.062554, 0.259628, 18.428683], [3.210681, 3.234977, 0.983498], [1.639836, 1.262821, 1.990903], [1.545399, 4.250133, 2.909244], [3.5426, 2.216938, 4.105708], [1.96705, 0.282266, 13.329222], [2.388701, 3.231397, 12.132758], [0.718713, 1.236383, 11.214417], [3.874518, 4.246553, 10.207012], [2.295996, 2.239576, 9.205169], [0.720446, 0.259628, 8.229762], [3.874518, 3.234977, 7.227918], [2.294263, 1.262821, 6.220513], [2.388701, 4.250133, 5.302173], [3.120949, 8.213724, 14.525687], [4.790936, 6.218709, 15.444027], [4.786231, 9.22888, 16.451432], [3.213654, 7.221902, 17.453276], [1.638104, 5.241955, 18.428683], [4.786231, 8.217304, 0.983498], [3.215386, 6.245147, 1.990903], [3.120949, 9.23246, 2.909244], [5.11815, 7.199264, 4.105708], [3.5426, 5.264593, 13.329222], [3.964251, 8.213724, 12.132758], [2.294263, 6.218709, 11.214417], [5.450068, 9.22888, 10.207012], [3.871546, 7.221902, 9.205169], [2.295996, 5.241955, 8.229762], [5.450068, 8.217304, 7.227918], [3.869813, 6.245147, 6.220513], [3.964251, 9.23246, 5.302173], [4.696499, 3.231397, 14.525687], [6.366486, 1.236383, 15.444027], [6.361781, 4.246553, 16.451432], [4.789204, 2.239576, 17.453276], [3.213654, 0.259628, 18.428683], [6.361781, 3.234977, 0.983498], [4.790936, 1.262821, 1.990903], [4.696499, 4.250133, 2.909244], [6.6937, 2.216938, 4.105708], [5.11815, 0.282266, 13.329222], [5.539801, 3.231397, 12.132758], [3.869813, 1.236383, 11.214417], [7.025618, 4.246553, 10.207012], [5.447096, 2.239576, 9.205169], [3.871546, 0.259628, 8.229762], [7.025618, 3.234977, 7.227918], [5.445363, 1.262821, 6.220513], [5.539801, 4.250133, 5.302173], [6.272049, 8.213724, 14.525687], [7.942036, 6.218709, 15.444027], [7.937331, 9.22888, 16.451432], [6.364754, 7.221902, 17.453276], [4.789204, 5.241955, 18.428683], [7.937331, 8.217304, 0.983498], [6.366486, 6.245147, 1.990903], [6.272049, 9.23246, 2.909244], [8.26925, 7.199264, 4.105708], [6.6937, 5.264593, 13.329222], [7.115351, 8.213724, 12.132758], [5.445363, 6.218709, 11.214417], [8.601168, 9.22888, 10.207012], [7.022646, 7.221902, 9.205169], [5.447096, 5.241955, 8.229762], [8.601168, 8.217304, 7.227918], [7.020913, 6.245147, 6.220513], [7.115351, 9.23246, 5.302173], [7.847599, 3.231397, 14.525687], [0.064286, 1.236383, 15.444027], [0.059581, 4.246553, 16.451432], [7.940304, 2.239576, 17.453276], [6.364754, 0.259628, 18.428683], [0.059581, 3.234977, 0.983498], [7.942036, 1.262821, 1.990903], [7.847599, 4.250133, 2.909244], [0.3915, 2.216938, 4.105708], [8.26925, 0.282266, 13.329222], [8.690901, 3.231397, 12.132758], [7.020913, 1.236383, 11.214417], [0.723418, 4.246553, 10.207012], [8.598196, 2.239576, 9.205169], [7.022646, 0.259628, 8.229762], [0.723418, 3.234977, 7.227918], [8.596463, 1.262821, 6.220513], [8.690901, 4.250133, 5.302173], [-0.030151, 8.213724, 14.525687], [1.639836, 6.218709, 15.444027], [1.635131, 9.22888, 16.451432], [0.062554, 7.221902, 17.453276], [7.940304, 5.241955, 18.428683], [1.635131, 8.217304, 0.983498], [0.064286, 6.245147, 1.990903], [-0.030151, 9.23246, 2.909244], [1.96705, 7.199264, 4.105708], [0.3915, 5.264593, 13.329222], [0.813151, 8.213724, 12.132758], [8.596463, 6.218709, 11.214417], [2.298968, 9.22888, 10.207012], [0.720446, 7.221902, 9.205169], [8.598196, 5.241955, 8.229762], [2.298968, 8.217304, 7.227918], [0.718713, 6.245147, 6.220513], [0.813151, 9.23246, 5.302173]]}}, {"cell": "Σ5(310) tilt boundary with one Nb", "site": "in place of one Mo, 0.0 Å from site 1, 14 neighbours at 2.67–3.31 Å and the next at 4.16", "energy_from_the_grain_eV": -0.079, "k_mesh": [4, 3, 2], "energy_eV": -536075.2085251147, "stress_GPa": [[3.0823, -0.0, 0.0214], [-0.0, 1.6825, -0.0], [0.0214, -0.0, 0.0413]], "total_site_moment_bohr_magnetons": 0.0, "start_made_by": "relaxation in the learned potential PET-OMat", "start_angstrom": {"symbols": ["Mo", "Mo", "Mo", "Mo", "Mo", "Mo", "Mo", "Mo", "Mo", "Mo", "Mo", "Mo", "Mo", "Mo", "Mo", "Mo", "Mo", "Mo", "Mo", "Mo", "Mo", "Mo", "Mo", "Mo", "Mo", "Mo", "Mo", "Mo", "Mo", "Mo", "Mo", "Mo", "Mo", "Mo", "Mo", "Mo", "Mo", "Mo", "Mo", "Mo", "Mo", "Mo", "Mo", "Mo", "Nb", "Mo", "Mo", "Mo", "Mo", "Mo", "Mo", "Mo", "Mo", "Mo", "Mo", "Mo", "Mo", "Mo", "Mo", "Mo", "Mo", "Mo", "Mo", "Mo", "Mo", "Mo", "Mo", "Mo", "Mo", "Mo", "Mo", "Mo", "Mo", "Mo", "Mo", "Mo", "Mo", "Mo", "Mo", "Mo", "Mo", "Mo", "Mo", "Mo", "Mo", "Mo", "Mo", "Mo", "Mo", "Mo", "Mo", "Mo", "Mo", "Mo", "Mo", "Mo", "Mo", "Mo", "Mo", "Mo", "Mo", "Mo", "Mo", "Mo", "Mo", "Mo", "Mo", "Mo"], "cell": [[9.4533, 0.0, 0.0], [0.0, 9.964653, 0.0], [0.0, 0.0, 18.447028]], "positions": [[1.548478, 3.235076, 14.530157], [3.218178, 1.239626, 15.449098], [3.214162, 4.250357, 16.455773], [1.643314, 2.242796, 17.455719], [0.064195, 0.264077, 18.432196], [3.216661, 3.238747, 0.986851], [1.644055, 1.266082, 1.994569], [1.550613, 4.253431, 2.913542], [3.534064, 2.218328, 4.106785], [1.968191, 0.286288, 13.334997], [2.387906, 3.235076, 12.139838], [0.718204, 1.239626, 11.220896], [3.873115, 4.251088, 10.215844], [2.293069, 2.242796, 9.214276], [0.719617, 0.26245, 8.235161], [3.865587, 3.241049, 7.242112], [2.292328, 1.266082, 6.228397], [2.385771, 4.253431, 5.309424], [3.12349, 8.217559, 14.531769], [4.793619, 6.222232, 15.448092], [4.788775, 9.231627, 16.455222], [3.21748, 7.22451, 17.458057], [1.643662, 5.245867, 18.431415], [4.789667, 8.214824, 0.985478], [3.218738, 6.245394, 1.996562], [3.123597, 9.230563, 2.915047], [5.117811, 7.202504, 4.110159], [3.543285, 5.268779, 13.334919], [3.963036, 8.217541, 12.139103], [2.293126, 6.2223, 11.22226], [5.449373, 9.231758, 10.216188], [3.869363, 7.225979, 9.213222], [2.292722, 5.245867, 8.23858], [5.447274, 8.214956, 7.239559], [3.868597, 6.249306, 6.230265], [3.962752, 9.234375, 5.309091], [4.697976, 3.235101, 14.530115], [6.369417, 1.240005, 15.445346], [6.364925, 4.250266, 16.454038], [4.79388, 2.243614, 17.452683], [3.216767, 0.26245, 18.434834], [6.367827, 3.23724, 0.983669], [4.788356, 1.256333, 1.979696], [4.700436, 4.25173, 2.916885], [6.694841, 2.185083, 4.111483], [5.11873, 0.285173, 13.334572], [5.539573, 3.235553, 12.142122], [3.868409, 1.239983, 11.222534], [7.024757, 4.250266, 10.215956], [5.445618, 2.245334, 9.223212], [3.872188, 0.264077, 8.237798], [7.021855, 3.23724, 7.239297], [5.427821, 1.258601, 6.268969], [5.512432, 4.274333, 5.326508], [6.274108, 8.216825, 14.530299], [7.945727, 6.223059, 15.44605], [7.940308, 9.231758, 16.453805], [6.368366, 7.223286, 17.455856], [4.79344, 5.243851, 18.431624], [7.942407, 8.214956, 0.983407], [6.367521, 6.246859, 1.993578], [6.280487, 9.224424, 2.90753], [8.271871, 7.202504, 4.112808], [6.694841, 5.268933, 13.334997], [7.115576, 8.216825, 12.139696], [5.443956, 6.223059, 11.223943], [8.600906, 9.231627, 10.214772], [7.021317, 7.223286, 9.214139], [5.444831, 5.245402, 8.24426], [8.600015, 8.214824, 7.237487], [7.022162, 6.246859, 6.229388], [7.109197, 9.224424, 5.315436], [7.85011, 3.235553, 14.527873], [0.067973, 1.239983, 15.44746], [0.063266, 4.251088, 16.45415], [7.944066, 2.245334, 17.446782], [6.365426, 0.259469, 18.424763], [0.070795, 3.241049, 0.980854], [7.961862, 1.258601, 1.953996], [7.877252, 4.274333, 2.896459], [0.402318, 2.218328, 4.116181], [8.270952, 0.285173, 13.335423], [8.691707, 3.235101, 12.13988], [7.020266, 1.240005, 11.224648], [0.722219, 4.250357, 10.214221], [8.595803, 2.243614, 9.217311], [7.024258, 0.259469, 8.245232], [0.719721, 3.238747, 7.236115], [8.601327, 1.256333, 6.24327], [8.689247, 4.25173, 5.306082], [-0.026652, 8.217541, 14.530892], [1.643256, 6.2223, 15.447734], [1.638688, 9.231566, 16.453568], [0.067021, 7.225979, 17.456773], [7.944852, 5.245402, 18.425734], [1.640011, 8.222792, 0.987557], [0.067785, 6.249306, 1.992701], [-0.026368, 9.234375, 2.913876], [1.968191, 7.200556, 4.111483], [0.393098, 5.268779, 13.335076], [0.812893, 8.217559, 12.138226], [8.596064, 6.222232, 11.221902], [2.297694, 9.231566, 10.216425], [0.718903, 7.22451, 9.211937], [8.596243, 5.243851, 8.238371], [2.29637, 8.222792, 7.235409], [0.717645, 6.245394, 6.226404], [0.812786, 9.230563, 5.30792]]}, "relaxed_by_dft_angstrom": {"symbols": ["Mo", "Mo", "Mo", "Mo", "Mo", "Mo", "Mo", "Mo", "Mo", "Mo", "Mo", "Mo", "Mo", "Mo", "Mo", "Mo", "Mo", "Mo", "Mo", "Mo", "Mo", "Mo", "Mo", "Mo", "Mo", "Mo", "Mo", "Mo", "Mo", "Mo", "Mo", "Mo", "Mo", "Mo", "Mo", "Mo", "Mo", "Mo", "Mo", "Mo", "Mo", "Mo", "Mo", "Mo", "Nb", "Mo", "Mo", "Mo", "Mo", "Mo", "Mo", "Mo", "Mo", "Mo", "Mo", "Mo", "Mo", "Mo", "Mo", "Mo", "Mo", "Mo", "Mo", "Mo", "Mo", "Mo", "Mo", "Mo", "Mo", "Mo", "Mo", "Mo", "Mo", "Mo", "Mo", "Mo", "Mo", "Mo", "Mo", "Mo", "Mo", "Mo", "Mo", "Mo", "Mo", "Mo", "Mo", "Mo", "Mo", "Mo", "Mo", "Mo", "Mo", "Mo", "Mo", "Mo", "Mo", "Mo", "Mo", "Mo", "Mo", "Mo", "Mo", "Mo", "Mo", "Mo", "Mo", "Mo"], "cell": [[9.4533, 0.0, 0.0], [0.0, 9.964653, 0.0], [0.0, 0.0, 18.447028]], "positions": [[1.544422, 3.236278, 14.527338], [3.218644, 1.239226, 15.449987], [3.209549, 4.249928, 16.45398], [1.638206, 2.243294, 17.453861], [0.060047, 0.264644, 18.431732], [3.211233, 3.238548, 0.986614], [1.641749, 1.266547, 1.991965], [1.544337, 4.252742, 2.91612], [3.532911, 2.216353, 4.106253], [1.968191, 0.286883, 13.334997], [2.39196, 3.236278, 12.142657], [0.717739, 1.239226, 11.220008], [3.876957, 4.25047, 10.21716], [2.298177, 2.243294, 9.216133], [0.724164, 0.262958, 8.235839], [3.872807, 3.240963, 7.240279], [2.294634, 1.266547, 6.231001], [2.392046, 4.252742, 5.306846], [3.118913, 8.217967, 14.529963], [4.793861, 6.221613, 15.449055], [4.784886, 9.23121, 16.453482], [3.212838, 7.223483, 17.457911], [1.638155, 5.245056, 18.433074], [4.785229, 8.213153, 0.985936], [3.217626, 6.245084, 1.995334], [3.118128, 9.230365, 2.915519], [5.116019, 7.205887, 4.107492], [3.543636, 5.271333, 13.33549], [3.968199, 8.218025, 12.141451], [2.29288, 6.222253, 11.221924], [5.453718, 9.23118, 10.217524], [3.8749, 7.225168, 9.213168], [2.298228, 5.245056, 8.23692], [5.452548, 8.214738, 7.237277], [3.869826, 6.248431, 6.229438], [3.969524, 9.240098, 5.304101], [4.69417, 3.236129, 14.527317], [6.369755, 1.23982, 15.446043], [6.360839, 4.249753, 16.451934], [4.790042, 2.243359, 17.451822], [3.212219, 0.262958, 18.434156], [6.362547, 3.235793, 0.984395], [4.78635, 1.255117, 1.977935], [4.698142, 4.248656, 2.917896], [6.694841, 2.187974, 4.111483], [5.118708, 0.286, 13.334381], [5.542821, 3.236872, 12.143045], [3.867508, 1.239339, 11.222043], [7.028843, 4.249753, 10.218061], [5.45019, 2.245123, 9.223447], [3.876336, 0.264644, 8.238263], [7.027136, 3.235793, 7.238572], [5.432791, 1.25964, 6.268378], [5.517161, 4.27491, 5.32279], [6.269823, 8.217038, 14.528755], [7.945867, 6.222808, 15.446283], [7.935965, 9.23118, 16.45247], [6.363897, 7.222262, 17.455764], [4.789136, 5.243589, 18.431596], [7.937135, 8.214738, 0.985689], [6.365661, 6.245681, 1.995333], [6.273878, 9.224984, 2.907285], [8.273664, 7.205887, 4.115474], [6.694841, 5.269662, 13.334997], [7.119859, 8.217038, 12.141239], [5.443816, 6.222808, 11.223711], [8.604797, 9.23121, 10.216512], [7.025786, 7.222262, 9.21423], [5.44929, 5.245577, 8.244029], [8.604454, 8.213153, 7.237031], [7.024022, 6.245681, 6.227634], [7.115805, 9.224984, 5.315681], [7.846862, 3.236872, 14.526949], [0.068875, 1.239339, 15.447951], [0.059426, 4.25047, 16.452834], [7.939493, 2.245123, 17.446547], [6.360864, 0.25838, 18.424276], [0.063575, 3.240963, 0.982687], [7.956892, 1.25964, 1.954589], [7.872522, 4.27491, 2.900176], [0.403471, 2.216353, 4.116713], [8.270975, 0.286, 13.335613], [8.695513, 3.236129, 12.142677], [7.019928, 1.23982, 11.223952], [0.726834, 4.249928, 10.216015], [8.59964, 2.243359, 9.218172], [7.028818, 0.25838, 8.245719], [0.72515, 3.238548, 7.236352], [8.603333, 1.255117, 6.245031], [8.691541, 4.248656, 5.30507], [-0.031817, 8.218025, 14.528544], [1.643503, 6.222253, 15.448071], [1.6347, 9.232159, 16.452537], [0.061483, 7.225168, 17.456827], [7.940392, 5.245577, 18.425965], [1.633889, 8.221838, 0.989002], [0.066557, 6.248431, 1.993528], [-0.033142, 9.240098, 2.918865], [1.968191, 7.200655, 4.111483], [0.392747, 5.271333, 13.334504], [0.817469, 8.217967, 12.140032], [8.595822, 6.221613, 11.220939], [2.301683, 9.232159, 10.217457], [0.723544, 7.223483, 9.212083], [8.600547, 5.243589, 8.238398], [2.302494, 8.221838, 7.233965], [0.718757, 6.245084, 6.227633], [0.818255, 9.230365, 5.307447]]}}, {"cell": "Σ5(310) tilt boundary with one Nb", "site": "in place of one Mo, 0.0 Å from site 4, 14 neighbours at 2.66–3.29 Å and the next at 4.33", "energy_from_the_grain_eV": 0.064, "k_mesh": [4, 3, 2], "energy_eV": -536075.0673376446, "stress_GPa": [[3.014, -0.0041, 0.0172], [-0.0041, 1.6137, -0.0278], [0.0172, -0.0278, 0.1973]], "total_site_moment_bohr_magnetons": 0.0, "start_made_by": "relaxation in the learned potential PET-OMat", "start_angstrom": {"symbols": ["Mo", "Mo", "Mo", "Mo", "Mo", "Mo", "Mo", "Mo", "Mo", "Mo", "Mo", "Mo", "Mo", "Mo", "Mo", "Mo", "Mo", "Mo", "Mo", "Mo", "Nb", "Mo", "Mo", "Mo", "Mo", "Mo", "Mo", "Mo", "Mo", "Mo", "Mo", "Mo", "Mo", "Mo", "Mo", "Mo", "Mo", "Mo", "Mo", "Mo", "Mo", "Mo", "Mo", "Mo", "Mo", "Mo", "Mo", "Mo", "Mo", "Mo", "Mo", "Mo", "Mo", "Mo", "Mo", "Mo", "Mo", "Mo", "Mo", "Mo", "Mo", "Mo", "Mo", "Mo", "Mo", "Mo", "Mo", "Mo", "Mo", "Mo", "Mo", "Mo", "Mo", "Mo", "Mo", "Mo", "Mo", "Mo", "Mo", "Mo", "Mo", "Mo", "Mo", "Mo", "Mo", "Mo", "Mo", "Mo", "Mo", "Mo", "Mo", "Mo", "Mo", "Mo", "Mo", "Mo", "Mo", "Mo", "Mo", "Mo", "Mo", "Mo", "Mo", "Mo", "Mo", "Mo", "Mo", "Mo"], "cell": [[9.4533, 0.0, 0.0], [0.0, 9.964653, 0.0], [0.0, 0.0, 18.447028]], "positions": [[1.544288, 3.234518, 14.532149], [3.200112, 1.259202, 15.435457], [3.211612, 4.250302, 16.459857], [1.635619, 2.245562, 17.46068], [0.063515, 0.262899, 18.435812], [3.209675, 3.242613, 0.993351], [1.638834, 1.268321, 1.997624], [1.545108, 4.25419, 2.91568], [3.544013, 2.220119, 4.113308], [1.96246, 0.286545, 13.328818], [2.392646, 3.232616, 12.138595], [0.720316, 1.239545, 11.21596], [3.878245, 4.248027, 10.212572], [2.30008, 2.240631, 9.210908], [0.72404, 0.260661, 8.234196], [3.876976, 3.235672, 7.233512], [2.296468, 1.263944, 6.226411], [2.390832, 4.251907, 5.308869], [3.088546, 8.202246, 14.506817], [4.787558, 6.216475, 15.448729], [4.791583, 9.236169, 16.449613], [3.200564, 7.210842, 17.467469], [1.637974, 5.24684, 18.438041], [4.785162, 8.218853, 0.999515], [3.215552, 6.249124, 2.004042], [3.118052, 9.23715, 2.920404], [5.119879, 7.201173, 4.114584], [3.544982, 5.261222, 13.332761], [3.969091, 8.217525, 12.131397], [2.297928, 6.22128, 11.220554], [5.453742, 9.230047, 10.209499], [3.874538, 7.222261, 9.209262], [2.299619, 5.242615, 8.235777], [5.452734, 8.217539, 7.233089], [3.871697, 6.245529, 6.227321], [3.96642, 9.233898, 5.30948], [4.698232, 3.24076, 14.529143], [6.378658, 1.257496, 15.435886], [6.362119, 4.250631, 16.459687], [4.788044, 2.249796, 17.460987], [3.203341, 0.270429, 18.450227], [6.360876, 3.242871, 0.993092], [4.791158, 1.269344, 2.002016], [4.696428, 4.254905, 2.917424], [6.695542, 2.219868, 4.112778], [5.120243, 0.283859, 13.332496], [5.544868, 3.231089, 12.137876], [3.871319, 1.239386, 11.217832], [7.029441, 4.247573, 10.21163], [5.450405, 2.240621, 9.210625], [3.87497, 0.260728, 8.234358], [7.028166, 3.23579, 7.233432], [5.447802, 1.263832, 6.226404], [5.542268, 4.251311, 5.309507], [6.282006, 8.203363, 14.503509], [7.940091, 6.219122, 15.451451], [7.944271, 9.232072, 16.456987], [6.373382, 7.212703, 17.466949], [4.788502, 5.244059, 18.439446], [7.93816, 8.22134, 0.994214], [6.367166, 6.249013, 2.003524], [6.269047, 9.235802, 2.920567], [8.270946, 7.201882, 4.112726], [6.697941, 5.262233, 13.332237], [7.122488, 8.214752, 12.12813], [5.44913, 6.219828, 11.219273], [8.605968, 9.230496, 10.208037], [7.025832, 7.222057, 9.208202], [5.450351, 5.242469, 8.235755], [8.603897, 8.217654, 7.232534], [7.023201, 6.245584, 6.226517], [7.117753, 9.234035, 5.309313], [7.851138, 3.235979, 14.530755], [0.06352, 1.238577, 15.449797], [0.060164, 4.250315, 16.460624], [7.940739, 2.245428, 17.45878], [6.375856, 0.27073, 18.449097], [0.058907, 3.23782, 0.992814], [7.940926, 1.267978, 1.995516], [7.847946, 4.254301, 2.915335], [0.393297, 2.220931, 4.114882], [8.27399, 0.283934, 13.333645], [8.695667, 3.233369, 12.13757], [7.023838, 1.238329, 11.218155], [0.727576, 4.248102, 10.212004], [8.60148, 2.240826, 9.210237], [7.025931, 0.260919, 8.234062], [0.726003, 3.235877, 7.233382], [8.59898, 1.263891, 6.226306], [8.69317, 4.251287, 5.308435], [-0.035489, 8.214669, 14.528608], [1.632805, 6.214865, 15.454481], [1.632028, 9.231124, 16.455756], [0.060672, 7.22581, 17.461722], [7.939603, 5.246473, 18.436812], [1.632416, 8.22159, 0.994698], [0.06456, 6.249648, 2.000274], [-0.032091, 9.237999, 2.917189], [1.968047, 7.201447, 4.11335], [0.393992, 5.269789, 13.332035], [0.816338, 8.216948, 12.137517], [8.601073, 6.219811, 11.217328], [2.302707, 9.230585, 10.210198], [0.72422, 7.22285, 9.210193], [8.601773, 5.242556, 8.234938], [2.301519, 8.217827, 7.233077], [0.72069, 6.245702, 6.227119], [0.815304, 9.23372, 5.308555]]}, "relaxed_by_dft_angstrom": {"symbols": ["Mo", "Mo", "Mo", "Mo", "Mo", "Mo", "Mo", "Mo", "Mo", "Mo", "Mo", "Mo", "Mo", "Mo", "Mo", "Mo", "Mo", "Mo", "Mo", "Mo", "Nb", "Mo", "Mo", "Mo", "Mo", "Mo", "Mo", "Mo", "Mo", "Mo", "Mo", "Mo", "Mo", "Mo", "Mo", "Mo", "Mo", "Mo", "Mo", "Mo", "Mo", "Mo", "Mo", "Mo", "Mo", "Mo", "Mo", "Mo", "Mo", "Mo", "Mo", "Mo", "Mo", "Mo", "Mo", "Mo", "Mo", "Mo", "Mo", "Mo", "Mo", "Mo", "Mo", "Mo", "Mo", "Mo", "Mo", "Mo", "Mo", "Mo", "Mo", "Mo", "Mo", "Mo", "Mo", "Mo", "Mo", "Mo", "Mo", "Mo", "Mo", "Mo", "Mo", "Mo", "Mo", "Mo", "Mo", "Mo", "Mo", "Mo", "Mo", "Mo", "Mo", "Mo", "Mo", "Mo", "Mo", "Mo", "Mo", "Mo", "Mo", "Mo", "Mo", "Mo", "Mo", "Mo", "Mo", "Mo"], "cell": [[9.4533, 0.0, 0.0], [0.0, 9.964653, 0.0], [0.0, 0.0, 18.447028]], "positions": [[1.543334, 3.237293, 14.532279], [3.203824, 1.258136, 15.435878], [3.208673, 4.250803, 16.457248], [1.634422, 2.246512, 17.46019], [0.062844, 0.263238, 18.435149], [3.208797, 3.243323, 0.992462], [1.641346, 1.26621, 1.995071], [1.543461, 4.250311, 2.917362], [3.545239, 2.217381, 4.113256], [1.959668, 0.2854, 13.33001], [2.394822, 3.231953, 12.140873], [0.718666, 1.237859, 11.216351], [3.879767, 4.247237, 10.214006], [2.300904, 2.240578, 9.211231], [0.725212, 0.261402, 8.233507], [3.879328, 3.236595, 7.232646], [2.294742, 1.264344, 6.226778], [2.39338, 4.250734, 5.306477], [3.090708, 8.20047, 14.506581], [4.786481, 6.217279, 15.450057], [4.787149, 9.237531, 16.448526], [3.200979, 7.213491, 17.467139], [1.637989, 5.249913, 18.437293], [4.78423, 8.219528, 1.000336], [3.217758, 6.247734, 2.004335], [3.116305, 9.23547, 2.923455], [5.120766, 7.199655, 4.115749], [3.546941, 5.26517, 13.331942], [3.967877, 8.219653, 12.133305], [2.296011, 6.219843, 11.218056], [5.45506, 9.229667, 10.212418], [3.876406, 7.222228, 9.209756], [2.300718, 5.242919, 8.235059], [5.455051, 8.21856, 7.23324], [3.870419, 6.245512, 6.227898], [3.968377, 9.232097, 5.307891], [4.696974, 3.240901, 14.528973], [6.379471, 1.255291, 15.435848], [6.359569, 4.251428, 16.459132], [4.787129, 2.252092, 17.460358], [3.205485, 0.271427, 18.446116], [6.359093, 3.24305, 0.993438], [4.793133, 1.267759, 2.000239], [4.694557, 4.251937, 2.920315], [6.696201, 2.218171, 4.112509], [5.114497, 0.283533, 13.334542], [5.547473, 3.231172, 12.140652], [3.869091, 1.238825, 11.216849], [7.031347, 4.247158, 10.214044], [5.452043, 2.239918, 9.211184], [3.876536, 0.26138, 8.233729], [7.030294, 3.236684, 7.232881], [5.446185, 1.263842, 6.226978], [5.544534, 4.250361, 5.307861], [6.275503, 8.201735, 14.506581], [7.941052, 6.219154, 15.451605], [7.94027, 9.233061, 16.454742], [6.372455, 7.215467, 17.465936], [4.787498, 5.247466, 18.440493], [7.936489, 8.222115, 0.995375], [6.369286, 6.247091, 2.003614], [6.267896, 9.233227, 2.921924], [8.27174, 7.200813, 4.113412], [6.699535, 5.263071, 13.33017], [7.121641, 8.215859, 12.132347], [5.447189, 6.219323, 11.219022], [8.606808, 9.230116, 10.210629], [7.027266, 7.222276, 9.208994], [5.451729, 5.242666, 8.235662], [8.60566, 8.218709, 7.232119], [7.022007, 6.245494, 6.226789], [7.120437, 9.232385, 5.308176], [7.849263, 3.235461, 14.531799], [0.065737, 1.24053, 15.449823], [0.057336, 4.250589, 16.459726], [7.938652, 2.247422, 17.459612], [6.373534, 0.271465, 18.446761], [0.057683, 3.237279, 0.992183], [7.943269, 1.266479, 1.993487], [7.846464, 4.252571, 2.918221], [0.394091, 2.21869, 4.114922], [8.270928, 0.284654, 13.33263], [8.697598, 3.234173, 12.141269], [7.022535, 1.237723, 11.217197], [0.72874, 4.24664, 10.214029], [8.603274, 2.240917, 9.210652], [7.027949, 0.261613, 8.233567], [0.728278, 3.236873, 7.232892], [8.597224, 1.264452, 6.226958], [8.695919, 4.249555, 5.307135], [-0.040761, 8.216199, 14.524418], [1.63433, 6.217129, 15.454745], [1.631057, 9.231619, 16.451917], [0.058837, 7.227516, 17.45993], [7.938325, 5.249913, 18.43758], [1.631046, 8.221662, 0.994203], [0.066878, 6.248751, 1.997182], [-0.032115, 9.236578, 2.918409], [1.967291, 7.200343, 4.113408], [0.394997, 5.271281, 13.331769], [0.818898, 8.217865, 12.137771], [8.598533, 6.21925, 11.21722], [2.303817, 9.230123, 10.210177], [0.725565, 7.222531, 9.21081], [8.603054, 5.243236, 8.234816], [2.303554, 8.218238, 7.232716], [0.719222, 6.245859, 6.22792], [0.817039, 9.232659, 5.307226]]}}, {"cell": "Σ5(310) tilt boundary with one Nb", "site": "in place of one Mo, 0.0 Å from site 3, 13 neighbours at 2.67–3.19 Å and the next at 3.89", "energy_from_the_grain_eV": 0.107, "k_mesh": [4, 3, 2], "energy_eV": -536075.0235253996, "stress_GPa": [[2.9735, 0.0255, 0.0315], [0.0255, 1.5848, -0.1173], [0.0315, -0.1173, 0.1827]], "total_site_moment_bohr_magnetons": 0.0, "start_made_by": "relaxation in the learned potential PET-OMat", "start_angstrom": {"symbols": ["Mo", "Mo", "Mo", "Mo", "Mo", "Mo", "Mo", "Mo", "Mo", "Mo", "Mo", "Mo", "Mo", "Mo", "Mo", "Mo", "Mo", "Mo", "Mo", "Mo", "Mo", "Mo", "Mo", "Mo", "Mo", "Mo", "Mo", "Mo", "Mo", "Mo", "Mo", "Mo", "Mo", "Mo", "Mo", "Mo", "Mo", "Mo", "Mo", "Mo", "Mo", "Mo", "Nb", "Mo", "Mo", "Mo", "Mo", "Mo", "Mo", "Mo", "Mo", "Mo", "Mo", "Mo", "Mo", "Mo", "Mo", "Mo", "Mo", "Mo", "Mo", "Mo", "Mo", "Mo", "Mo", "Mo", "Mo", "Mo", "Mo", "Mo", "Mo", "Mo", "Mo", "Mo", "Mo", "Mo", "Mo", "Mo", "Mo", "Mo", "Mo", "Mo", "Mo", "Mo", "Mo", "Mo", "Mo", "Mo", "Mo", "Mo", "Mo", "Mo", "Mo", "Mo", "Mo", "Mo", "Mo", "Mo", "Mo", "Mo", "Mo", "Mo", "Mo", "Mo", "Mo", "Mo", "Mo", "Mo"], "cell": [[9.4533, 0.0, 0.0], [0.0, 9.964653, 0.0], [0.0, 0.0, 18.447028]], "positions": [[1.5473, 3.231153, 14.529667], [3.219086, 1.235598, 15.445374], [3.213291, 4.2438, 16.45311], [1.640599, 2.237035, 17.457185], [0.063338, 0.257833, 18.431484], [3.209307, 3.239275, 0.984622], [1.636927, 1.260069, 1.999805], [1.545976, 4.256085, 2.916135], [3.516088, 2.268399, 4.147665], [1.968014, 0.284522, 13.336708], [2.387871, 3.235747, 12.138221], [0.717858, 1.242551, 11.221562], [3.873644, 4.253962, 10.215511], [2.294775, 2.246109, 9.213846], [0.719076, 0.265582, 8.236926], [3.871716, 3.244276, 7.24181], [2.290792, 1.27104, 6.232378], [2.377318, 4.264516, 5.319827], [3.121919, 8.213487, 14.527466], [4.793063, 6.216729, 15.446745], [4.789447, 9.226061, 16.454272], [3.217855, 7.216086, 17.451901], [1.64092, 5.236899, 18.430508], [4.792876, 8.208718, 0.986764], [3.214278, 6.243377, 1.988742], [3.105903, 9.202143, 2.918067], [5.118546, 7.195031, 4.112123], [3.544031, 5.266895, 13.334536], [3.963034, 8.219483, 12.13661], [2.293391, 6.22585, 11.222191], [5.449374, 9.235671, 10.211334], [3.870366, 7.229766, 9.211281], [2.294343, 5.250684, 8.240802], [5.448352, 8.226389, 7.230653], [3.865811, 6.255585, 6.229408], [3.969246, 9.246062, 5.29868], [4.698371, 3.230708, 14.528951], [6.369883, 1.234701, 15.446443], [6.364251, 4.24435, 16.450792], [4.792901, 2.235938, 17.459043], [3.208502, 0.24984, 18.425293], [6.377549, 3.245627, 0.979273], [4.800164, 1.255949, 2.040629], [4.69791, 4.268878, 2.91824], [6.71582, 2.240719, 4.121455], [5.119251, 0.284564, 13.335058], [5.538986, 3.235897, 12.136786], [3.869055, 1.242716, 11.220564], [7.024458, 4.253607, 10.214149], [5.445729, 2.246058, 9.211257], [3.870696, 0.266552, 8.234689], [7.022531, 3.243071, 7.237759], [5.444409, 1.274644, 6.224313], [5.536179, 4.260913, 5.313739], [6.272934, 8.213352, 14.527248], [7.944109, 6.216602, 15.44751], [7.941323, 9.227108, 16.454403], [6.368538, 7.216834, 17.452], [4.791379, 5.239376, 18.429258], [7.947633, 8.208573, 0.978633], [6.368409, 6.238495, 1.987378], [6.316775, 9.182566, 2.914905], [8.272222, 7.200951, 4.110028], [6.695333, 5.266385, 13.334019], [7.11395, 8.218965, 12.136417], [5.444213, 6.226025, 11.221486], [8.600391, 9.23528, 10.212268], [7.020868, 7.229342, 9.210997], [5.445171, 5.250362, 8.238197], [8.600345, 8.224348, 7.233951], [7.017931, 6.252759, 6.227617], [7.119001, 9.24225, 5.311735], [7.849818, 3.230672, 14.529077], [0.067516, 1.234202, 15.447533], [0.062434, 4.243367, 16.455079], [7.94561, 2.235694, 17.456593], [6.372385, 0.251823, 18.428677], [0.066107, 3.233058, 0.988651], [7.953358, 1.259685, 2.003138], [7.854798, 4.257378, 2.912889], [0.394867, 2.220121, 4.111628], [8.270086, 0.284605, 13.335716], [8.689967, 3.235851, 12.137826], [7.019968, 1.242617, 11.220823], [0.722369, 4.253437, 10.214982], [8.596225, 2.245803, 9.213682], [7.020604, 0.267499, 8.235808], [0.718391, 3.24189, 7.240009], [8.597584, 1.270324, 6.23164], [8.689017, 4.255342, 5.310018], [-0.030638, 8.212845, 14.524577], [1.642024, 6.217485, 15.448222], [1.63995, 9.228398, 16.457141], [0.067037, 7.220274, 17.452224], [7.942215, 5.234551, 18.429601], [1.639687, 8.211658, 0.982949], [0.065876, 6.243093, 1.992603], [-0.018858, 9.227516, 2.909065], [1.963993, 7.189374, 4.114696], [0.392941, 5.266331, 13.334805], [0.811929, 8.218887, 12.136764], [8.595282, 6.225639, 11.222048], [2.298733, 9.235533, 10.212138], [0.719237, 7.229514, 9.212752], [8.59584, 5.249603, 8.238363], [2.298925, 8.226453, 7.231678], [0.711601, 6.254053, 6.233051], [0.813995, 9.23746, 5.305269]]}, "relaxed_by_dft_angstrom": {"symbols": ["Mo", "Mo", "Mo", "Mo", "Mo", "Mo", "Mo", "Mo", "Mo", "Mo", "Mo", "Mo", "Mo", "Mo", "Mo", "Mo", "Mo", "Mo", "Mo", "Mo", "Mo", "Mo", "Mo", "Mo", "Mo", "Mo", "Mo", "Mo", "Mo", "Mo", "Mo", "Mo", "Mo", "Mo", "Mo", "Mo", "Mo", "Mo", "Mo", "Mo", "Mo", "Mo", "Nb", "Mo", "Mo", "Mo", "Mo", "Mo", "Mo", "Mo", "Mo", "Mo", "Mo", "Mo", "Mo", "Mo", "Mo", "Mo", "Mo", "Mo", "Mo", "Mo", "Mo", "Mo", "Mo", "Mo", "Mo", "Mo", "Mo", "Mo", "Mo", "Mo", "Mo", "Mo", "Mo", "Mo", "Mo", "Mo", "Mo", "Mo", "Mo", "Mo", "Mo", "Mo", "Mo", "Mo", "Mo", "Mo", "Mo", "Mo", "Mo", "Mo", "Mo", "Mo", "Mo", "Mo", "Mo", "Mo", "Mo", "Mo", "Mo", "Mo", "Mo", "Mo", "Mo", "Mo", "Mo", "Mo"], "cell": [[9.4533, 0.0, 0.0], [0.0, 9.964653, 0.0], [0.0, 0.0, 18.447028]], "positions": [[1.544409, 3.232069, 14.528506], [3.221516, 1.235124, 15.444797], [3.210485, 4.241853, 16.450818], [1.638014, 2.234807, 17.456363], [0.060727, 0.256498, 18.432377], [3.207399, 3.235429, 0.986958], [1.637349, 1.258482, 1.997508], [1.540977, 4.251566, 2.919018], [3.513555, 2.267273, 4.145373], [1.967354, 0.28524, 13.335707], [2.391429, 3.236984, 12.139963], [0.717556, 1.242379, 11.220902], [3.876038, 4.254137, 10.216617], [2.297989, 2.247245, 9.213292], [0.721804, 0.268127, 8.23617], [3.876622, 3.24559, 7.239853], [2.289063, 1.273783, 6.231731], [2.384437, 4.268225, 5.319185], [3.118344, 8.213141, 14.525969], [4.794462, 6.216261, 15.447935], [4.785546, 9.224384, 16.452283], [3.216776, 7.214362, 17.451995], [1.63804, 5.234263, 18.43104], [4.789296, 8.206429, 0.987229], [3.21605, 6.240544, 1.988495], [3.105892, 9.205076, 2.91841], [5.117944, 7.188703, 4.116878], [3.544832, 5.26752, 13.332795], [3.965946, 8.221524, 12.138387], [2.293058, 6.226318, 11.221668], [5.452037, 9.235808, 10.211885], [3.873232, 7.231044, 9.211849], [2.296553, 5.251927, 8.240966], [5.452373, 8.227919, 7.229553], [3.867041, 6.25773, 6.233416], [3.973508, 9.243912, 5.292206], [4.695297, 3.231302, 14.52681], [6.372714, 1.234443, 15.445393], [6.361572, 4.243187, 16.448614], [4.789243, 2.233675, 17.457458], [3.206137, 0.248822, 18.424353], [6.370987, 3.24157, 0.981983], [4.796346, 1.25133, 2.038051], [4.696949, 4.267419, 2.92085], [6.714614, 2.241843, 4.124544], [5.119329, 0.285419, 13.334487], [5.542188, 3.236499, 12.138639], [3.869088, 1.242207, 11.219295], [7.027131, 4.254109, 10.215382], [5.448866, 2.246629, 9.210886], [3.873566, 0.268818, 8.232155], [7.026013, 3.244105, 7.235561], [5.442543, 1.273489, 6.219495], [5.54047, 4.262693, 5.31082], [6.269239, 8.212568, 14.526476], [7.945231, 6.216299, 15.44977], [7.936462, 9.22542, 16.454369], [6.367241, 7.21405, 17.45191], [4.789384, 5.235954, 18.429185], [7.943213, 8.207283, 0.981128], [6.369562, 6.236137, 1.986245], [6.308625, 9.183054, 2.91628], [8.267583, 7.202662, 4.107296], [6.696456, 5.267273, 13.333222], [7.116926, 8.222205, 12.13906], [5.443904, 6.226306, 11.221942], [8.602733, 9.236238, 10.213386], [7.024152, 7.230332, 9.212284], [5.44837, 5.252097, 8.238726], [8.603551, 8.226474, 7.233698], [7.019284, 6.255193, 6.229913], [7.128676, 9.244071, 5.30976], [7.846838, 3.231273, 14.527877], [0.069772, 1.233744, 15.45031], [0.059258, 4.241452, 16.453733], [7.942148, 2.234248, 17.455734], [6.369158, 0.251021, 18.428783], [0.063265, 3.231844, 0.989943], [7.949627, 1.257919, 2.001792], [7.849442, 4.2548, 2.915981], [0.391049, 2.221047, 4.114621], [8.269518, 0.288233, 13.337379], [8.693411, 3.237269, 12.139288], [7.019757, 1.242712, 11.219432], [0.724769, 4.254666, 10.216518], [8.599, 2.247176, 9.213979], [7.02269, 0.268915, 8.235226], [0.722039, 3.245449, 7.239577], [8.595923, 1.272706, 6.233157], [8.691821, 4.258366, 5.309941], [-0.033423, 8.212625, 14.522032], [1.643727, 6.217292, 15.449587], [1.636297, 9.226751, 16.455904], [0.065216, 7.218721, 17.452849], [7.938402, 5.232065, 18.430654], [1.6351, 8.209694, 0.984581], [0.067137, 6.241175, 1.99201], [-0.023941, 9.228708, 2.91299], [1.965015, 7.188996, 4.111823], [0.393689, 5.266505, 13.333586], [0.814259, 8.220951, 12.138278], [8.59492, 6.226405, 11.222565], [2.301856, 9.236508, 10.212785], [0.721411, 7.230787, 9.213398], [8.597944, 5.25131, 8.23929], [2.300969, 8.228987, 7.232484], [0.713412, 6.257126, 6.233308], [0.821001, 9.238515, 5.303197]]}}, {"cell": "clean Σ5(210) tilt boundary", "k_mesh": [4, 5, 2], "energy_eV": -417259.3642981963, "stress_GPa": [[2.1112, -0.0, -0.0], [-0.0, 2.8849, 0.6803], [-0.0, 0.6803, 0.0646]], "total_site_moment_bohr_magnetons": 0.0, "start_made_by": "relaxation in the learned potential PET-OMat", "start_angstrom": {"symbols": ["Mo", "Mo", "Mo", "Mo", "Mo", "Mo", "Mo", "Mo", "Mo", "Mo", "Mo", "Mo", "Mo", "Mo", "Mo", "Mo", "Mo", "Mo", "Mo", "Mo", "Mo", "Mo", "Mo", "Mo", "Mo", "Mo", "Mo", "Mo", "Mo", "Mo", "Mo", "Mo", "Mo", "Mo", "Mo", "Mo", "Mo", "Mo", "Mo", "Mo", "Mo", "Mo", "Mo", "Mo", "Mo", "Mo", "Mo", "Mo", "Mo", "Mo", "Mo", "Mo", "Mo", "Mo", "Mo", "Mo", "Mo", "Mo", "Mo", "Mo", "Mo", "Mo", "Mo", "Mo", "Mo", "Mo", "Mo", "Mo", "Mo", "Mo", "Mo", "Mo", "Mo", "Mo", "Mo", "Mo", "Mo", "Mo", "Mo", "Mo", "Mo", "Mo", "Mo", "Mo"], "cell": [[9.4533, 0.0, 0.0], [0.0, 7.046074, -0.0], [0.0, -3.053299, 20.233088]], "positions": [[2.997783, 3.640136, 15.778866], [1.420515, 1.489416, 16.31053], [2.972782, -0.55738, 17.06934], [1.408091, 4.330616, 17.81642], [2.986838, 2.212335, 18.487894], [1.411616, 0.116367, 19.184777], [2.984653, -1.9943, 19.892651], [1.409103, 5.977842, 0.371061], [2.987166, 3.867176, 1.078935], [1.411288, 1.771207, 1.775817], [2.983641, -0.347074, 2.447291], [1.397232, 4.540922, 3.194372], [2.996065, 2.494126, 3.953182], [1.422233, 0.343406, 4.484846], [1.345103, -1.209489, 15.034734], [1.476311, 3.193314, 13.77445], [9.368434, 0.974636, 13.608447], [1.586668, -1.137845, 12.573951], [9.403434, 3.758377, 11.776877], [1.529087, 1.619054, 11.233586], [9.423526, -0.430827, 10.546249], [1.545776, 4.414369, 9.717463], [9.406837, 2.364488, 9.030125], [1.525684, 0.225165, 8.486834], [0.011118, 5.121387, 7.689761], [1.490684, 3.008906, 6.655264], [9.354061, 0.790228, 6.489261], [2.920653, 5.193031, 5.228978], [6.148883, 3.640136, 15.778866], [4.571615, 1.489416, 16.31053], [6.123882, -0.55738, 17.06934], [4.559191, 4.330616, 17.81642], [6.137938, 2.212335, 18.487894], [4.562716, 0.116367, 19.184777], [6.135753, -1.9943, 19.892651], [4.560203, 5.977842, 0.371061], [6.138266, 3.867176, 1.078935], [4.562388, 1.771207, 1.775817], [6.134741, -0.347074, 2.447291], [4.548332, 4.540922, 3.194372], [6.147165, 2.494126, 3.953182], [4.573333, 0.343406, 4.484846], [4.496203, -1.209489, 15.034734], [4.627411, 3.193314, 13.77445], [3.066234, 0.974636, 13.608447], [4.737768, -1.137845, 12.573951], [3.101234, 3.758377, 11.776877], [4.680187, 1.619054, 11.233586], [3.121326, -0.430827, 10.546249], [4.696876, 4.414369, 9.717463], [3.104637, 2.364488, 9.030125], [4.676784, 0.225165, 8.486834], [3.162218, 5.121387, 7.689761], [4.641784, 3.008906, 6.655264], [3.051861, 0.790228, 6.489261], [6.071753, 5.193031, 5.228978], [9.299983, 3.640136, 15.778866], [7.722715, 1.489416, 16.31053], [9.274982, -0.55738, 17.06934], [7.710291, 4.330616, 17.81642], [9.289038, 2.212335, 18.487894], [7.713816, 0.116367, 19.184777], [9.286853, -1.9943, 19.892651], [7.711303, 5.977842, 0.371061], [9.289366, 3.867176, 1.078935], [7.713488, 1.771207, 1.775817], [9.285841, -0.347074, 2.447291], [7.699432, 4.540922, 3.194372], [9.298265, 2.494126, 3.953182], [7.724433, 0.343406, 4.484846], [7.647303, -1.209489, 15.034734], [7.778511, 3.193314, 13.77445], [6.217334, 0.974636, 13.608447], [7.888868, -1.137845, 12.573951], [6.252334, 3.758377, 11.776877], [7.831287, 1.619054, 11.233586], [6.272426, -0.430827, 10.546249], [7.847976, 4.414369, 9.717463], [6.255737, 2.364488, 9.030125], [7.827884, 0.225165, 8.486834], [6.313318, 5.121387, 7.689761], [7.792884, 3.008906, 6.655264], [6.202961, 0.790228, 6.489261], [9.222853, 5.193031, 5.228978]]}, "relaxed_by_dft_angstrom": {"symbols": ["Mo", "Mo", "Mo", "Mo", "Mo", "Mo", "Mo", "Mo", "Mo", "Mo", "Mo", "Mo", "Mo", "Mo", "Mo", "Mo", "Mo", "Mo", "Mo", "Mo", "Mo", "Mo", "Mo", "Mo", "Mo", "Mo", "Mo", "Mo", "Mo", "Mo", "Mo", "Mo", "Mo", "Mo", "Mo", "Mo", "Mo", "Mo", "Mo", "Mo", "Mo", "Mo", "Mo", "Mo", "Mo", "Mo", "Mo", "Mo", "Mo", "Mo", "Mo", "Mo", "Mo", "Mo", "Mo", "Mo", "Mo", "Mo", "Mo", "Mo", "Mo", "Mo", "Mo", "Mo", "Mo", "Mo", "Mo", "Mo", "Mo", "Mo", "Mo", "Mo", "Mo", "Mo", "Mo", "Mo", "Mo", "Mo", "Mo", "Mo", "Mo", "Mo", "Mo", "Mo"], "cell": [[9.4533, 0.0, 0.0], [0.0, 7.046074, 0.0], [0.0, -3.053299, 20.233088]], "positions": [[2.954539, 3.603822, 15.80185], [1.395892, 1.450351, 16.31299], [2.915157, -0.58458, 17.067866], [1.364966, 4.325785, 17.814678], [2.950247, 2.198098, 18.488725], [1.375812, 0.106427, 19.184645], [2.944017, -1.994581, 19.902513], [1.368467, 5.978123, 0.361198], [2.951362, 3.877115, 1.079066], [1.374697, 1.785444, 1.774987], [2.940516, -0.342243, 2.449033], [1.339607, 4.568123, 3.195846], [2.971442, 2.533191, 3.950722], [1.378989, 0.37972, 4.461862], [1.226199, -1.214053, 15.004457], [1.498674, 3.257589, 13.785637], [9.393061, 1.011698, 13.588055], [1.709827, -1.13447, 12.574357], [9.481789, 3.753177, 11.771745], [1.596245, 1.622353, 11.228971], [9.508416, -0.436899, 10.548384], [1.630666, 4.420441, 9.715327], [9.473995, 2.361189, 9.034741], [1.604039, 0.230365, 8.491966], [0.134277, 5.118012, 7.689355], [1.515311, 2.971844, 6.675657], [9.376424, 0.725953, 6.478075], [2.801749, 5.197595, 5.259254], [6.105639, 3.603822, 15.80185], [4.546992, 1.450351, 16.31299], [6.066257, -0.58458, 17.067866], [4.516066, 4.325785, 17.814678], [6.101347, 2.198098, 18.488725], [4.526912, 0.106427, 19.184645], [6.095117, -1.994581, 19.902513], [4.519567, 5.978123, 0.361198], [6.102462, 3.877115, 1.079066], [4.525797, 1.785444, 1.774987], [6.091616, -0.342243, 2.449033], [4.490707, 4.568123, 3.195846], [6.122542, 2.533191, 3.950722], [4.530089, 0.37972, 4.461862], [4.377299, -1.214053, 15.004457], [4.649774, 3.257589, 13.785637], [3.090861, 1.011698, 13.588055], [4.860927, -1.13447, 12.574357], [3.179589, 3.753177, 11.771745], [4.747345, 1.622353, 11.228971], [3.206216, -0.436899, 10.548384], [4.781766, 4.420441, 9.715327], [3.171795, 2.361189, 9.034741], [4.755139, 0.230365, 8.491966], [3.285377, 5.118012, 7.689355], [4.666411, 2.971844, 6.675657], [3.074224, 0.725953, 6.478075], [5.952849, 5.197595, 5.259254], [9.256739, 3.603822, 15.80185], [7.698092, 1.450351, 16.31299], [9.217357, -0.58458, 17.067866], [7.667166, 4.325785, 17.814678], [9.252447, 2.198098, 18.488725], [7.678012, 0.106427, 19.184645], [9.246217, -1.994581, 19.902513], [7.670667, 5.978123, 0.361198], [9.253562, 3.877115, 1.079066], [7.676897, 1.785444, 1.774987], [9.242716, -0.342243, 2.449033], [7.641807, 4.568123, 3.195846], [9.273642, 2.533191, 3.950722], [7.681189, 0.37972, 4.461862], [7.528399, -1.214053, 15.004457], [7.800874, 3.257589, 13.785637], [6.241961, 1.011698, 13.588055], [8.012027, -1.13447, 12.574357], [6.330689, 3.753177, 11.771745], [7.898445, 1.622353, 11.228971], [6.357316, -0.436899, 10.548384], [7.932866, 4.420441, 9.715327], [6.322895, 2.361189, 9.034741], [7.906239, 0.230365, 8.491966], [6.436477, 5.118012, 7.689355], [7.817511, 2.971844, 6.675657], [6.225324, 0.725953, 6.478075], [9.103949, 5.197595, 5.259254]]}}, {"cell": "Σ5(210) tilt boundary with one Nb", "site": "in place of one Mo, 0.2 Å from site 2, 16 neighbours at 2.79–3.56 Å and the next at 4.51", "energy_from_the_grain_eV": -0.339, "k_mesh": [4, 5, 2], "energy_eV": -416856.1309328589, "stress_GPa": [[1.657, 0.0102, 0.1496], [0.0102, 2.3045, 0.5049], [0.1496, 0.5049, -0.1839]], "total_site_moment_bohr_magnetons": 0.0, "start_made_by": "relaxation in the learned potential PET-OMat", "start_angstrom": {"symbols": ["Mo", "Mo", "Mo", "Mo", "Mo", "Mo", "Mo", "Mo", "Mo", "Mo", "Mo", "Mo", "Mo", "Mo", "Mo", "Mo", "Mo", "Mo", "Mo", "Mo", "Mo", "Mo", "Mo", "Mo", "Mo", "Mo", "Mo", "Mo", "Mo", "Mo", "Mo", "Mo", "Mo", "Mo", "Mo", "Mo", "Mo", "Mo", "Mo", "Mo", "Mo", "Mo", "Mo", "Mo", "Mo", "Mo", "Mo", "Mo", "Mo", "Mo", "Mo", "Mo", "Mo", "Nb", "Mo", "Mo", "Mo", "Mo", "Mo", "Mo", "Mo", "Mo", "Mo", "Mo", "Mo", "Mo", "Mo", "Mo", "Mo", "Mo", "Mo", "Mo", "Mo", "Mo", "Mo", "Mo", "Mo", "Mo", "Mo", "Mo", "Mo", "Mo", "Mo", "Mo"], "cell": [[9.4533, 0.0, 0.0], [0.0, 7.046074, 0.0], [0.0, -3.053299, 20.233088]], "positions": [[2.990577, 3.594908, 15.812826], [1.433466, 1.44241, 16.316976], [2.976288, -0.596248, 17.079685], [1.414829, 4.313563, 17.82348], [2.997421, 2.18411, 18.493928], [1.423074, 0.093918, 19.190246], [2.992956, -2.010308, 19.90782], [1.418063, 5.963628, 0.364486], [3.000582, 3.862369, 1.082522], [1.422938, 1.770495, 1.778981], [2.991612, -0.363711, 2.451525], [1.397198, 4.554354, 3.190475], [2.994011, 2.503295, 3.932273], [1.413852, 0.369054, 4.467008], [1.337864, -1.215891, 15.020617], [1.481486, 3.277668, 13.79488], [9.36039, 1.026477, 13.59259], [1.582095, -1.112484, 12.585718], [9.414082, 3.772882, 11.786563], [1.527035, 1.644079, 11.237746], [9.420615, -0.419854, 10.55854], [1.541113, 4.440231, 9.73546], [9.402858, 2.377178, 9.052559], [1.533747, 0.247887, 8.507107], [0.005618, 5.127475, 7.692799], [1.474927, 2.980612, 6.739365], [9.358094, 0.724031, 6.4879], [2.865645, 5.208659, 5.266723], [6.141019, 3.594908, 15.812826], [4.584474, 1.442175, 16.316737], [6.126546, -0.596248, 17.079685], [4.565925, 4.312478, 17.824547], [6.147532, 2.18411, 18.493928], [4.573268, 0.092521, 19.191179], [6.14388, -2.010308, 19.90782], [4.568418, 5.959257, 0.37049], [6.145954, 3.862369, 1.082522], [4.572477, 1.764595, 1.7777], [6.140238, -0.363711, 2.451525], [4.551417, 4.543066, 3.229409], [6.174937, 2.503295, 3.932273], [4.565798, 0.355102, 4.469876], [4.490074, -1.215066, 15.018442], [4.631444, 3.279657, 13.795198], [3.058622, 1.028096, 13.588529], [4.732268, -1.114488, 12.57953], [3.113106, 3.774069, 11.784009], [4.676208, 1.646319, 11.236936], [3.119289, -0.414897, 10.564622], [4.693965, 4.441124, 9.716956], [3.092235, 2.380458, 9.043269], [4.687432, 0.270405, 8.502747], [3.132532, 5.157229, 7.724329], [4.63374, 3.028283, 6.395154], [3.04762, 0.704722, 6.483787], [6.114503, 5.208659, 5.266723], [9.292448, 3.594607, 15.812456], [7.735482, 1.44241, 16.316976], [9.278067, -0.595698, 17.079996], [7.717021, 4.313563, 17.82348], [9.299127, 2.184797, 18.493508], [7.723461, 0.093918, 19.190246], [9.295068, -2.007991, 19.907925], [7.718773, 5.963628, 0.364486], [9.299918, 3.863786, 1.080047], [7.722016, 1.770495, 1.778981], [9.292575, -0.354983, 2.448388], [7.705636, 4.554354, 3.190475], [9.311124, 2.521909, 3.951511], [7.717744, 0.369054, 4.467008], [7.642284, -1.215891, 15.020617], [7.781402, 3.277668, 13.79488], [6.208858, 1.028096, 13.588529], [7.882441, -1.112484, 12.585718], [6.261758, 3.774069, 11.784009], [7.825381, 1.644079, 11.237746], [6.268641, -0.414897, 10.564622], [7.846817, 4.440231, 9.73546], [6.260181, 2.380458, 9.043269], [7.841117, 0.247887, 8.507107], [6.332004, 5.157229, 7.724329], [7.792553, 2.980612, 6.739365], [6.215268, 0.704722, 6.483787], [9.216724, 5.189776, 5.251542]]}, "relaxed_by_dft_angstrom": {"symbols": ["Mo", "Mo", "Mo", "Mo", "Mo", "Mo", "Mo", "Mo", "Mo", "Mo", "Mo", "Mo", "Mo", "Mo", "Mo", "Mo", "Mo", "Mo", "Mo", "Mo", "Mo", "Mo", "Mo", "Mo", "Mo", "Mo", "Mo", "Mo", "Mo", "Mo", "Mo", "Mo", "Mo", "Mo", "Mo", "Mo", "Mo", "Mo", "Mo", "Mo", "Mo", "Mo", "Mo", "Mo", "Mo", "Mo", "Mo", "Mo", "Mo", "Mo", "Mo", "Mo", "Mo", "Nb", "Mo", "Mo", "Mo", "Mo", "Mo", "Mo", "Mo", "Mo", "Mo", "Mo", "Mo", "Mo", "Mo", "Mo", "Mo", "Mo", "Mo", "Mo", "Mo", "Mo", "Mo", "Mo", "Mo", "Mo", "Mo", "Mo", "Mo", "Mo", "Mo", "Mo"], "cell": [[9.4533, 0.0, 0.0], [0.0, 7.046074, 0.0], [0.0, -3.053299, 20.233088]], "positions": [[2.955496, 3.600937, 15.811839], [1.39175, 1.44551, 16.317043], [2.907411, -0.591257, 17.075165], [1.35735, 4.31721, 17.821577], [2.942629, 2.187728, 18.495276], [1.36956, 0.097263, 19.188988], [2.93564, -2.008826, 19.907176], [1.363745, 5.964449, 0.366978], [2.945882, 3.860533, 1.083236], [1.37039, 1.77231, 1.779466], [2.942224, -0.363948, 2.456953], [1.351509, 4.552858, 3.194671], [2.958421, 2.496131, 3.937757], [1.379304, 0.360123, 4.470053], [1.221788, -1.218119, 15.011182], [1.509496, 3.25858, 13.795973], [9.401337, 1.019771, 13.603232], [1.719231, -1.115546, 12.58468], [9.492808, 3.774856, 11.787697], [1.611232, 1.643896, 11.238429], [9.519588, -0.420706, 10.56177], [1.636321, 4.438138, 9.734666], [9.483311, 2.376281, 9.051104], [1.609603, 0.244395, 8.509019], [0.128774, 5.131908, 7.696332], [1.51111, 2.97824, 6.722903], [9.377304, 0.73893, 6.490805], [2.785431, 5.199016, 5.272363], [6.104903, 3.600698, 15.810687], [4.542208, 1.445207, 16.31655], [6.057688, -0.590607, 17.075181], [4.509039, 4.316248, 17.824863], [6.093099, 2.18804, 18.494432], [4.518371, 0.095356, 19.191611], [6.087616, -2.007206, 19.903757], [4.513045, 5.961768, 0.372435], [6.093042, 3.8619, 1.081142], [4.518794, 1.764193, 1.777614], [6.091802, -0.358906, 2.446512], [4.499214, 4.535168, 3.234764], [6.137005, 2.497803, 3.930352], [4.535095, 0.353185, 4.473664], [4.374466, -1.216837, 15.012973], [4.658801, 3.256882, 13.795176], [3.10061, 1.020743, 13.590743], [4.866693, -1.118848, 12.578893], [3.192399, 3.777664, 11.785736], [4.760379, 1.646148, 11.237176], [3.218012, -0.413604, 10.564432], [4.789016, 4.44032, 9.706241], [3.171661, 2.379526, 9.050604], [4.762485, 0.273235, 8.497117], [3.244409, 5.169574, 7.716443], [4.656037, 3.035388, 6.457203], [3.068548, 0.714601, 6.48471], [6.057911, 5.227246, 5.245205], [9.256373, 3.600519, 15.811058], [7.694124, 1.445569, 16.315704], [9.209057, -0.590325, 17.074958], [7.660405, 4.317148, 17.82127], [9.245168, 2.188591, 18.492867], [7.669576, 0.097238, 19.186912], [9.238449, -2.006796, 19.905288], [7.664056, 5.966195, 0.364514], [9.247415, 3.863991, 1.081492], [7.669425, 1.770516, 1.776771], [9.2432, -0.356028, 2.452159], [7.651342, 4.549496, 3.186438], [9.274274, 2.521095, 3.954745], [7.688123, 0.359181, 4.469586], [7.528224, -1.217489, 15.014859], [7.808063, 3.259528, 13.793946], [6.248422, 1.019098, 13.589106], [8.017517, -1.115086, 12.588905], [6.338362, 3.776341, 11.784608], [7.91097, 1.640377, 11.23956], [6.367895, -0.417601, 10.56252], [7.943101, 4.436243, 9.737133], [6.338687, 2.381982, 9.050428], [7.916058, 0.241935, 8.508466], [6.456321, 5.150553, 7.705885], [7.825282, 2.981455, 6.719025], [6.236868, 0.734726, 6.486012], [9.133499, 5.180372, 5.261242]]}}, {"cell": "Σ5(210) tilt boundary with one Nb", "site": "in place of one Mo, 0.1 Å from site 7, 14 neighbours at 2.69–3.29 Å and the next at 4.14", "energy_from_the_grain_eV": -0.084, "k_mesh": [4, 5, 2], "energy_eV": -416855.8731438847, "stress_GPa": [[1.8133, 0.0307, 0.0757], [0.0307, 2.4947, 0.8356], [0.0757, 0.8356, -0.4491]], "total_site_moment_bohr_magnetons": 0.0, "start_made_by": "relaxation in the learned potential PET-OMat", "start_angstrom": {"symbols": ["Mo", "Mo", "Mo", "Mo", "Mo", "Mo", "Mo", "Mo", "Mo", "Mo", "Mo", "Mo", "Nb", "Mo", "Mo", "Mo", "Mo", "Mo", "Mo", "Mo", "Mo", "Mo", "Mo", "Mo", "Mo", "Mo", "Mo", "Mo", "Mo", "Mo", "Mo", "Mo", "Mo", "Mo", "Mo", "Mo", "Mo", "Mo", "Mo", "Mo", "Mo", "Mo", "Mo", "Mo", "Mo", "Mo", "Mo", "Mo", "Mo", "Mo", "Mo", "Mo", "Mo", "Mo", "Mo", "Mo", "Mo", "Mo", "Mo", "Mo", "Mo", "Mo", "Mo", "Mo", "Mo", "Mo", "Mo", "Mo", "Mo", "Mo", "Mo", "Mo", "Mo", "Mo", "Mo", "Mo", "Mo", "Mo", "Mo", "Mo", "Mo", "Mo", "Mo", "Mo"], "cell": [[9.4533, 0.0, 0.0], [0.0, 7.046074, 0.0], [0.0, -3.053299, 20.233088]], "positions": [[2.955026, 3.613884, 15.80401], [1.395401, 1.458781, 16.31317], [2.915226, -0.573595, 17.067509], [1.365523, 4.338048, 17.812895], [2.951127, 2.209796, 18.489288], [1.376967, 0.12078, 19.178355], [2.944906, -1.980141, 19.90013], [1.369836, 5.993698, 0.350475], [2.952363, 3.891987, 1.081644], [1.366876, 1.796607, 1.762496], [2.941057, -0.316257, 2.450319], [1.327114, 4.605866, 3.170047], [2.980879, 2.565261, 4.025166], [1.365941, 0.385463, 4.468012], [1.22313, -1.207751, 15.005391], [1.501211, 3.254757, 13.792023], [9.39618, 1.00967, 13.601342], [1.718645, -1.145756, 12.582059], [9.486421, 3.741725, 11.779867], [1.599768, 1.608011, 11.243217], [9.51373, -0.450632, 10.561002], [1.633573, 4.405608, 9.728894], [9.478274, 2.346049, 9.050097], [1.606094, 0.211669, 8.508867], [0.139149, 5.103729, 7.695551], [1.510449, 2.943092, 6.731114], [9.373345, 0.71746, 6.492008], [2.793752, 5.213591, 5.275384], [6.106432, 3.614007, 15.804408], [4.54745, 1.458892, 16.313468], [6.066811, -0.574762, 17.07086], [4.516142, 4.33842, 17.812532], [6.102341, 2.21069, 18.488427], [4.528159, 0.120767, 19.178574], [6.094194, -1.980549, 19.90599], [4.520438, 5.994207, 0.349521], [6.106911, 3.890575, 1.073271], [4.537341, 1.79639, 1.762809], [6.094389, -0.333165, 2.447569], [4.507, 4.609545, 3.165575], [6.135037, 2.54515, 3.950622], [4.54379, 0.382014, 4.46973], [4.377106, -1.208204, 15.005249], [4.65202, 3.254259, 13.7917], [3.094159, 1.008642, 13.604652], [4.869146, -1.14597, 12.581348], [3.184568, 3.738691, 11.778601], [4.751458, 1.607621, 11.241755], [3.21248, -0.454188, 10.560118], [4.787457, 4.404844, 9.727532], [3.176339, 2.335641, 9.049448], [4.760675, 0.209147, 8.505898], [3.289637, 5.083148, 7.6998], [4.67937, 2.94186, 6.727068], [3.078859, 0.66003, 6.493262], [5.936515, 5.197752, 5.264658], [9.25669, 3.613916, 15.804584], [7.698275, 1.457483, 16.313294], [9.217377, -0.574947, 17.071575], [7.667399, 4.335408, 17.811957], [9.253146, 2.210605, 18.488664], [7.679224, 0.118575, 19.181373], [9.248745, -1.980547, 19.9062], [7.671859, 5.991954, 0.358193], [9.252104, 3.890743, 1.074328], [7.67834, 1.800918, 1.774246], [9.242107, -0.333133, 2.447686], [7.642235, 4.584422, 3.196236], [9.270944, 2.544773, 3.949137], [7.681998, 0.387728, 4.46427], [7.527071, -1.207708, 15.005158], [7.803178, 3.254211, 13.792017], [6.245357, 1.008914, 13.602944], [8.019918, -1.145103, 12.581657], [6.335398, 3.741078, 11.779403], [7.902224, 1.610107, 11.241191], [6.363688, -0.450847, 10.559782], [7.936806, 4.407814, 9.724446], [6.328799, 2.345419, 9.048898], [7.910236, 0.215788, 8.505222], [6.442191, 5.101766, 7.694617], [7.822294, 2.962283, 6.68367], [6.23583, 0.714527, 6.4913], [9.109577, 5.201445, 5.260943]]}, "relaxed_by_dft_angstrom": {"symbols": ["Mo", "Mo", "Mo", "Mo", "Mo", "Mo", "Mo", "Mo", "Mo", "Mo", "Mo", "Mo", "Nb", "Mo", "Mo", "Mo", "Mo", "Mo", "Mo", "Mo", "Mo", "Mo", "Mo", "Mo", "Mo", "Mo", "Mo", "Mo", "Mo", "Mo", "Mo", "Mo", "Mo", "Mo", "Mo", "Mo", "Mo", "Mo", "Mo", "Mo", "Mo", "Mo", "Mo", "Mo", "Mo", "Mo", "Mo", "Mo", "Mo", "Mo", "Mo", "Mo", "Mo", "Mo", "Mo", "Mo", "Mo", "Mo", "Mo", "Mo", "Mo", "Mo", "Mo", "Mo", "Mo", "Mo", "Mo", "Mo", "Mo", "Mo", "Mo", "Mo", "Mo", "Mo", "Mo", "Mo", "Mo", "Mo", "Mo", "Mo", "Mo", "Mo", "Mo", "Mo"], "cell": [[9.4533, 0.0, 0.0], [0.0, 7.046074, 0.0], [0.0, -3.053299, 20.233088]], "positions": [[2.950863, 3.62395, 15.801299], [1.387807, 1.465017, 16.308377], [2.908202, -0.566193, 17.064947], [1.356345, 4.341857, 17.812079], [2.940777, 2.214694, 18.487742], [1.365865, 0.125053, 19.175744], [2.935301, -1.978842, 19.895905], [1.360399, 5.996188, 0.352862], [2.944147, 3.889953, 1.080966], [1.360151, 1.797163, 1.760315], [2.935136, -0.313693, 2.450303], [1.324106, 4.605374, 3.17269], [2.983809, 2.576087, 4.021491], [1.369569, 0.384985, 4.467794], [1.222647, -1.208497, 15.006738], [1.50242, 3.243769, 13.789403], [9.397428, 1.00425, 13.613413], [1.728769, -1.150907, 12.585705], [9.495008, 3.738391, 11.78006], [1.612098, 1.601803, 11.244268], [9.526708, -0.454033, 10.563765], [1.644973, 4.401097, 9.73319], [9.490522, 2.340598, 9.051787], [1.613987, 0.202663, 8.509275], [0.137013, 5.103988, 7.701982], [1.516251, 2.958956, 6.745771], [9.383682, 0.732394, 6.488489], [2.806871, 5.215866, 5.278402], [6.102398, 3.622916, 15.802755], [4.540778, 1.464139, 16.309033], [6.059208, -0.56849, 17.070192], [4.505632, 4.342396, 17.810526], [6.091861, 2.213928, 18.488934], [4.517305, 0.124722, 19.176336], [6.084694, -1.979936, 19.903157], [4.510067, 5.998016, 0.348725], [6.098713, 3.88966, 1.071556], [4.528432, 1.798352, 1.760742], [6.088629, -0.333067, 2.445215], [4.501971, 4.615575, 3.154214], [6.128125, 2.548948, 3.954174], [4.544188, 0.380127, 4.470961], [4.375252, -1.208847, 15.004581], [4.655822, 3.24353, 13.78901], [3.095407, 1.003053, 13.617167], [4.88118, -1.150696, 12.583582], [3.194169, 3.734944, 11.779511], [4.762729, 1.601232, 11.239987], [3.225915, -0.458734, 10.560544], [4.797615, 4.398205, 9.72834], [3.187519, 2.327976, 9.050098], [4.76864, 0.19637, 8.499793], [3.288633, 5.07942, 7.703746], [4.690361, 2.938477, 6.734668], [3.081461, 0.670648, 6.486984], [5.934921, 5.193142, 5.268556], [9.252528, 3.623606, 15.802922], [7.691529, 1.460298, 16.305438], [9.211406, -0.568776, 17.071494], [7.657764, 4.338808, 17.810807], [9.243753, 2.214229, 18.489899], [7.668656, 0.123649, 19.180674], [9.239118, -1.979956, 19.904586], [7.662438, 5.995245, 0.358864], [9.24471, 3.8899, 1.074089], [7.67021, 1.805288, 1.773029], [9.237, -0.333804, 2.445922], [7.638248, 4.589151, 3.195249], [9.272342, 2.54804, 3.952372], [7.684133, 0.391766, 4.459999], [7.524332, -1.206345, 15.003769], [7.805158, 3.245188, 13.789947], [6.245431, 1.004802, 13.609967], [8.02836, -1.149491, 12.585431], [6.345197, 3.736704, 11.777658], [7.9136, 1.604062, 11.239701], [6.375432, -0.455707, 10.557698], [7.948498, 4.402852, 9.723319], [6.340302, 2.338193, 9.047449], [7.919403, 0.2088, 8.49941], [6.438596, 5.093783, 7.694486], [7.831466, 2.95977, 6.690897], [6.246902, 0.714517, 6.487469], [9.102209, 5.201936, 5.267373]]}}, {"cell": "Σ5(210) tilt boundary with one Nb", "site": "in place of one Mo, 0.2 Å from site 8, with like sites only 2.80 Å apart, 14 neighbours at 2.68–3.29 Å and the next at 4.23", "energy_from_the_grain_eV": -0.083, "k_mesh": [4, 5, 2], "energy_eV": -416855.865844246, "stress_GPa": [[1.7392, 0.0178, -0.028], [0.0178, 2.2431, 0.002], [-0.028, 0.002, -0.8]], "total_site_moment_bohr_magnetons": 0.0, "start_made_by": "relaxation in the learned potential PET-OMat", "start_angstrom": {"symbols": ["Mo", "Mo", "Mo", "Mo", "Mo", "Mo", "Mo", "Mo", "Mo", "Mo", "Mo", "Mo", "Mo", "Mo", "Mo", "Mo", "Mo", "Mo", "Mo", "Mo", "Mo", "Mo", "Nb", "Mo", "Mo", "Mo", "Mo", "Mo", "Mo", "Mo", "Mo", "Mo", "Mo", "Mo", "Mo", "Mo", "Mo", "Mo", "Mo", "Mo", "Mo", "Mo", "Mo", "Mo", "Mo", "Mo", "Mo", "Mo", "Mo", "Mo", "Mo", "Mo", "Mo", "Mo", "Mo", "Mo", "Mo", "Mo", "Mo", "Mo", "Mo", "Mo", "Mo", "Mo", "Mo", "Mo", "Mo", "Mo", "Mo", "Mo", "Mo", "Mo", "Mo", "Mo", "Mo", "Mo", "Mo", "Mo", "Mo", "Mo", "Mo", "Mo", "Mo", "Mo"], "cell": [[9.4533, 0.0, 0.0], [0.0, 7.046074, 0.0], [0.0, -3.053299, 20.233088]], "positions": [[2.960499, 3.574923, 15.829771], [1.403107, 1.420523, 16.318448], [2.922042, -0.624918, 17.094707], [1.373338, 4.286574, 17.834099], [2.959039, 2.152346, 18.500609], [1.384624, 0.06118, 19.198017], [2.953735, -2.04537, 19.917782], [1.378019, 5.92267, 0.373239], [2.958914, 3.825045, 1.087422], [1.384526, 1.723722, 1.780885], [2.951339, -0.398605, 2.456535], [1.359014, 4.507736, 3.213764], [2.98121, 2.471776, 3.936574], [1.388942, 0.306891, 4.47971], [1.23157, -1.207215, 15.020034], [1.500202, 3.314234, 13.809037], [9.394853, 1.060712, 13.59352], [1.695522, -1.073561, 12.600825], [9.475105, 3.814033, 11.78838], [1.597788, 1.685382, 11.260725], [9.4984, -0.351586, 10.56841], [1.634777, 4.514986, 9.764973], [9.460393, 2.465731, 8.95209], [1.613173, 0.308444, 8.505086], [0.124247, 5.206101, 7.739719], [1.512519, 3.013202, 6.25866], [9.372694, 0.709502, 6.47516], [2.846245, 5.173926, 5.274048], [6.111804, 3.57593, 15.829784], [4.554401, 1.41894, 16.319424], [6.071924, -0.624998, 17.094448], [4.524904, 4.286108, 17.833345], [6.111146, 2.152548, 18.50043], [4.536797, 0.06255, 19.195777], [6.103929, -2.045817, 19.918244], [4.529773, 5.922971, 0.371944], [6.112755, 3.824895, 1.087072], [4.535371, 1.728019, 1.779224], [6.103478, -0.400014, 2.458281], [4.508877, 4.513346, 3.202587], [6.128109, 2.469888, 3.934792], [4.53794, 0.321437, 4.476363], [4.380368, -1.210159, 15.019011], [4.653301, 3.303325, 13.806557], [3.091952, 1.057458, 13.575517], [4.848455, -1.071853, 12.595914], [3.176731, 3.816332, 11.797709], [4.739651, 1.688352, 11.246005], [3.198412, -0.372491, 10.564824], [4.773858, 4.490219, 9.738968], [3.164062, 2.434247, 9.045487], [4.747386, 0.294581, 8.50952], [3.261158, 5.188868, 7.729182], [4.64934, 3.044461, 6.78786], [3.080131, 0.772348, 6.480199], [5.971851, 5.170993, 5.27825], [9.262815, 3.576873, 15.831471], [7.705067, 1.420155, 16.318551], [9.223524, -0.624528, 17.095067], [7.676203, 4.2865, 17.833917], [9.261609, 2.151228, 18.501845], [7.688368, 0.060942, 19.198787], [9.255264, -2.049477, 19.916844], [7.68101, 5.922645, 0.373821], [9.261617, 3.821581, 1.094064], [7.685503, 1.722982, 1.782832], [9.253336, -0.405784, 2.467193], [7.65617, 4.507375, 3.216612], [9.280869, 2.456665, 3.934632], [7.686981, 0.302093, 4.483336], [7.533648, -1.207627, 15.019715], [7.804085, 3.312836, 13.809083], [6.245535, 1.057541, 13.576414], [8.001769, -1.072879, 12.600644], [6.322016, 3.816019, 11.798118], [7.880218, 1.685737, 11.258806], [6.346058, -0.373522, 10.563661], [7.908867, 4.517044, 9.762714], [6.307219, 2.433945, 9.045975], [7.881208, 0.306407, 8.503044], [6.431402, 5.188396, 7.720531], [7.769484, 3.010206, 6.258361], [6.210121, 0.771602, 6.480052], [9.137541, 5.148654, 5.302735]]}, "relaxed_by_dft_angstrom": {"symbols": ["Mo", "Mo", "Mo", "Mo", "Mo", "Mo", "Mo", "Mo", "Mo", "Mo", "Mo", "Mo", "Mo", "Mo", "Mo", "Mo", "Mo", "Mo", "Mo", "Mo", "Mo", "Mo", "Nb", "Mo", "Mo", "Mo", "Mo", "Mo", "Mo", "Mo", "Mo", "Mo", "Mo", "Mo", "Mo", "Mo", "Mo", "Mo", "Mo", "Mo", "Mo", "Mo", "Mo", "Mo", "Mo", "Mo", "Mo", "Mo", "Mo", "Mo", "Mo", "Mo", "Mo", "Mo", "Mo", "Mo", "Mo", "Mo", "Mo", "Mo", "Mo", "Mo", "Mo", "Mo", "Mo", "Mo", "Mo", "Mo", "Mo", "Mo", "Mo", "Mo", "Mo", "Mo", "Mo", "Mo", "Mo", "Mo", "Mo", "Mo", "Mo", "Mo", "Mo", "Mo"], "cell": [[9.4533, 0.0, 0.0], [0.0, 7.046074, 0.0], [0.0, -3.053299, 20.233088]], "positions": [[2.963659, 3.546163, 15.840137], [1.404028, 1.3974, 16.314019], [2.903756, -0.647435, 17.098684], [1.362991, 4.267854, 17.84171], [2.946236, 2.129314, 18.504116], [1.370602, 0.040054, 19.197038], [2.936386, -2.06903, 19.915401], [1.36134, 5.900842, 0.378232], [2.937866, 3.797812, 1.088218], [1.36161, 1.693769, 1.781278], [2.934876, -0.421414, 2.45613], [1.347073, 4.475115, 3.209612], [2.947472, 2.426995, 3.927275], [1.374912, 0.257489, 4.492142], [1.212907, -1.226817, 15.016081], [1.527262, 3.323953, 13.817081], [9.409567, 1.080728, 13.56634], [1.711476, -1.035334, 12.605427], [9.494663, 3.855824, 11.797621], [1.620261, 1.725782, 11.263218], [9.52347, -0.318263, 10.562002], [1.673361, 4.551422, 9.771205], [9.475136, 2.514296, 8.969738], [1.631833, 0.354595, 8.507549], [0.172954, 5.233731, 7.709929], [1.500162, 3.048186, 6.198933], [9.365069, 0.731459, 6.489765], [2.8459, 5.164281, 5.249876], [6.116151, 3.548277, 15.83971], [4.554399, 1.392321, 16.314542], [6.054445, -0.648181, 17.095838], [4.514159, 4.268012, 17.840749], [6.09681, 2.129602, 18.502397], [4.523143, 0.042062, 19.192428], [6.083603, -2.070405, 19.91784], [4.514533, 5.900181, 0.379266], [6.089886, 3.798672, 1.088812], [4.515563, 1.705, 1.783517], [6.086522, -0.421135, 2.46596], [4.49717, 4.483362, 3.215954], [6.107284, 2.42376, 3.936502], [4.516934, 0.283946, 4.493235], [4.35507, -1.23441, 15.00971], [4.684375, 3.310664, 13.812843], [3.104351, 1.072805, 13.565313], [4.860991, -1.038117, 12.590891], [3.197886, 3.860767, 11.808204], [4.766077, 1.729346, 11.246588], [3.224077, -0.336025, 10.570952], [4.80998, 4.525152, 9.740479], [3.181558, 2.482917, 9.055673], [4.762461, 0.325405, 8.522396], [3.299298, 5.235936, 7.73143], [4.64756, 3.093603, 6.790655], [3.07288, 0.843018, 6.492453], [5.970249, 5.153966, 5.269172], [9.267231, 3.54995, 15.840476], [7.705971, 1.39706, 16.316471], [9.206452, -0.645361, 17.09675], [7.665034, 4.269266, 17.842175], [9.246827, 2.128162, 18.505158], [7.672162, 0.040995, 19.200262], [9.2357, -2.073736, 19.915233], [7.664813, 5.900859, 0.381071], [9.238093, 3.794096, 1.094215], [7.665078, 1.695923, 1.787534], [9.234752, -0.427256, 2.472166], [7.652134, 4.476589, 3.21881], [9.255766, 2.406692, 3.936328], [7.669274, 0.251654, 4.502126], [7.515086, -1.227435, 15.009224], [7.828022, 3.326882, 13.818079], [6.266672, 1.073498, 13.546715], [8.011181, -1.03314, 12.593644], [6.344103, 3.861302, 11.806885], [7.904875, 1.731651, 11.257374], [6.369865, -0.343191, 10.55766], [7.940339, 4.558252, 9.763331], [6.328896, 2.475528, 9.046841], [7.903804, 0.353458, 8.507826], [6.488104, 5.225396, 7.696298], [7.745082, 3.015547, 6.221065], [6.191897, 0.795646, 6.495356], [9.139756, 5.136919, 5.286438]]}}], "run_times": ["r²SCAN equation of state in the DFT code (1 atoms): 13 s on 16 vCPUs (Intel Xeon).", "vibrations with the learned potential PET-OMat (128 atoms): 84 s on 16 vCPUs (AMD EPYC).", "search for sites, and vibrations, with the learned potential PET-OMat, 4 runs (84 to 128 atoms): 144 to 256 s each on 16 vCPUs (AMD EPYC).", "r²SCAN relaxation, 10 runs (84 to 128 atoms): 46 to 704 s each on 16 vCPUs (AMD EPYC, Intel Xeon).", "search for the boundary's structure with the learned potential PET-OMat, 3 runs (84 to 108 atoms): 34 to 50 s each on 16 vCPUs (AMD EPYC).", "r²SCAN relaxation, 4 runs (96 atoms): 144 to 467 s each on 60 vCPUs (AMD EPYC, Intel Xeon)."]}